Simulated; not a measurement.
{"material": "Os in Pd at 500 K", "family": "solutes at the grain boundaries of liners, plugs and other chip metals", "design": {"metal": "Pd", "solute": "Os", "kelvin": 500}, "subject": "A solute's segregation to high-angle grain boundaries of a metal", "method": "The DFT code: r²SCAN with PAW at 420 eV and Gaussian smearing of 0.2 eV, extrapolated to none, with spin where the host is Co, and a starting spin on solutes that may keep one. One solute lies in a crystal of 96 to 128 atoms, or at one of three high-angle boundaries in a periodic bicrystal of 80 to 112. The learned potential PET-OMat (or PET-MAD, for Ti, and for O and F in Co, Mo and W) picks up to four sites at each, and DFT relaxes them. The boundaries' widths, the harmonic vibrations and the thermal expansion come from such a potential. White and Coghlan's isotherm combines the sites. Each energy is corrected, from DFT's stress, for the strain that the cell would release if the grain could swell or the boundary widen. The boundary's stiffness is the potential's.", "check_against_measurements": {"summary": "No usable free energy of one solute was found measured in any of these metals, so the checks are on others. On fourteen pairs in Cu, Ni, Al, Pt and Nb, the change between two solutes was 0.28 eV off, against 0.46 for predicting no change, and on ten in Fe it was 0.55 against 0.35, mostly since P and S were 1.1 and 0.7 eV too strong, with nearly every large change in the right direction. The measured values were about 0.6 of ours, so the error grows with the strength. Four pairs in hcp metals were checked, which is too few for a verdict. Ca and Y in Mg (−0.37 and −0.25 eV) were near the −0.32 and −0.27 that we derived from single boundaries' profiles (Mouhib 2024, whose own value from the peak is about −0.16, and Robson 2016). Co and Cr in Zr were too strong by 1.2 and 0.5 eV, against tracer diffusion's −0.07 and 0 (Corvalán Moya 2007), and the cause is unchecked. In an as-grown Ru film, which needn't be at equilibrium, one impurity that segregates in our calculation wasn't enriched at the boundaries (Wang and co-workers). Nothing checks the deepest site or the added volume, and the clean boundaries' energies, which the reports print, failed a check against hot metals, by threefold in W and Mo.", "properties": {"free energy of segregation to the boundaries": {"bar": "unchecked", "least_change_taken_as_resolved": "0.7 eV"}}, "failed": {"a clean boundary's energy": "an error in a change of 0.60 in the logarithm, against a bar of 0.30 and 0.50 for predicting no change"}}, "limits": "Three ordered boundaries stand for a polycrystal's. The sites fill independently, so solutes neither attract nor repel one another, beyond their own images 5 to 10 Å away. Whether the solute would dissolve or precipitate isn't tested. A site is set aside if the boundary rebuilds around it and stays so without the solute. In the small cell one grain can slide about 1 Å towards a solute. Such sites are kept, and their number is rough. A solute with no preference comes out near −0.05 eV, since the sites that are counted can make several monolayers. The boundaries in Ti, hcp Co and Au include twins or other boundaries of low energy, since some that are more general rebuild in the potential. r²SCAN in the DFT code gives hcp Co a fault of −75 mJ/m², against a measured 27 (Korner 1983), and magnetises Pd, which is held nonmagnetic here. The causes are unchecked. A solute with spin starts from one state in each cell, and no lower one is sought. In test cells of non-magnetic metals, of which only Cu's had a grain boundary, other starts lowered none by more than 0.13 eV, except Co in Au (0.7 eV). At the twist boundaries of Ti and hcp Co, the k-mesh lacks some of the cell's symmetry along its long axis, which the DFT code may warn of. The effect wasn't measured.", "values": [{"property": "volume that one dissolved atom adds", "value": -1.881, "unit": "Å³"}, {"property": "free energy of segregation to the boundaries", "value": -0.331, "unit": "eV"}, {"property": "segregation energy at the deepest site that was calculated", "value": -0.624, "unit": "eV"}], "free_energy_of_segregation_eV_by_kelvin": {"400": -0.347, "500": -0.331, "600": -0.321, "700": -0.317, "800": -0.316, "900": -0.321}, "report": "Pd is fcc here, with a = 3.908 Å and a bulk modulus of 184 GPa.\nIn the grain, Os (in place of one Pd, 12 neighbours at 2.72 Å and the next at 3.92) changes the volume by -1.88 Å³, or -13% of one Pd atom's. The learned potential PET-OMat relaxed that cell, and r²SCAN's forces on it were too small to ask for a further step.\nThe energy to move one Os from the grain to each site, without vibrations, so that a negative one attracts it. The learned potential PET-OMat picked and first relaxed these sites, and r²SCAN in the DFT code relaxed them further wherever its forces asked for that. A site's number names a place in that clean boundary, and is the same for every solute in this metal. Its count can take in other sites that are nearly alike.\n  Σ5(210) tilt, clean 0.96 J/m² at 0 K:\n    -0.62 eV, counted as 5.9 sites/nm² (in place of one Pd, 0.4 Å from site 1, 9 neighbours at 2.43–2.59 Å and the next at 3.60)\n    -0.52 eV, counted as 5.9 sites/nm² (in place of one Pd, 0.4 Å from site 2, 9 neighbours at 2.42–2.61 Å and the next at 3.55)\n    -0.24 eV, counted as 5.9 sites/nm² (interstitial, 9 neighbours at 2.41–2.64 Å and the next at 3.23)\n  Σ9(221) tilt, clean 0.80 J/m² at 0 K:\n    -0.18 eV, counted as 8.7 sites/nm² (in place of one Pd, 0.1 Å from site 1, with like sites only 2.76 Å apart, 10 neighbours at 2.48–2.76 Å and the next at 3.82)\n    +0.07 eV, counted as 4.4 sites/nm² (in place of one Pd, 0.0 Å from site 9, with like sites only 2.75 Å apart, 12 neighbours at 2.68–2.78 Å and the next at 3.86)\n    +0.09 eV, counted as 13.1 sites/nm² (in place of one Pd, 0.0 Å from site 10, with like sites only 2.76 Å apart, 12 neighbours at 2.66–2.75 Å and the next at 3.87)\n  Σ5(100) twist, clean 0.73 J/m² at 0 K:\n    -0.08 eV, counted as 21.0 sites/nm² (in place of one Pd, 0.4 Å from site 1, with like sites only 2.55 Å apart, 9 neighbours at 2.46–2.61 Å and the next at 3.43)\n    +0.05 eV, counted as 26.2 sites/nm² (in place of one Pd, 0.0 Å from site 3, with like sites only 2.72 Å apart, 12 neighbours at 2.66–2.84 Å and the next at 3.91)\n    +0.34 eV, counted as 10.5 sites/nm² (interstitial, with like sites only 2.66 Å apart, 9 neighbours at 2.41–2.56 Å and the next at 3.47)\nTo the three boundaries together, at 500 K and a quarter of a monolayer, the free energy of segregation is -0.33 eV. It would be -0.37 without the vibrations and thermal expansion, which are the learned potential's, on the structures that it relaxed.", "cells": [{"cell": "clean grain", "k_mesh": [6, 6, 6], "energy_eV": -754458.8097940629, "stress_GPa": [[-0.1881, 0.0, 0.0], [0.0, -0.1881, -0.0], [0.0, -0.0, -0.1881]], "total_site_moment_bohr_magnetons": 0.0, "start_made_by": "the ideal lattice", "start_angstrom": {"symbols": ["Pd", "Pd", "Pd", "Pd", "Pd", "Pd", "Pd", "Pd", "Pd", "Pd", "Pd", "Pd", "Pd", "Pd", "Pd", "Pd", "Pd", "Pd", "Pd", "Pd", "Pd", "Pd", "Pd", "Pd", "Pd", "Pd", "Pd", "Pd", "Pd", "Pd", "Pd", "Pd", "Pd", "Pd", "Pd", "Pd", "Pd", "Pd", "Pd", "Pd", "Pd", "Pd", "Pd", "Pd", "Pd", "Pd", "Pd", "Pd", "Pd", "Pd", "Pd", "Pd", "Pd", "Pd", "Pd", "Pd", "Pd", "Pd", "Pd", "Pd", "Pd", "Pd", "Pd", "Pd", "Pd", "Pd", "Pd", "Pd", "Pd", "Pd", "Pd", "Pd", "Pd", "Pd", "Pd", "Pd", "Pd", "Pd", "Pd", "Pd", "Pd", "Pd", "Pd", "Pd", "Pd", "Pd", "Pd", "Pd", "Pd", "Pd", "Pd", "Pd", "Pd", "Pd", "Pd", "Pd", "Pd", "Pd", "Pd", "Pd", "Pd", "Pd", "Pd", "Pd", "Pd", "Pd", "Pd", "Pd"], "cell": [[11.7243, 0.0, 0.0], [0.0, 11.7243, 0.0], [0.0, 0.0, 11.7243]], "positions": [[0.0, 0.0, 0.0], [0.0, 1.95405, 1.95405], [1.95405, 0.0, 1.95405], [1.95405, 1.95405, 0.0], [0.0, 0.0, 3.9081], [0.0, 1.95405, 5.86215], [1.95405, 0.0, 5.86215], [1.95405, 1.95405, 3.9081], [0.0, 0.0, 7.8162], [0.0, 1.95405, 9.77025], [1.95405, 0.0, 9.77025], [1.95405, 1.95405, 7.8162], [0.0, 3.9081, 0.0], [0.0, 5.86215, 1.95405], [1.95405, 3.9081, 1.95405], [1.95405, 5.86215, 0.0], [0.0, 3.9081, 3.9081], [0.0, 5.86215, 5.86215], [1.95405, 3.9081, 5.86215], [1.95405, 5.86215, 3.9081], [0.0, 3.9081, 7.8162], [0.0, 5.86215, 9.77025], [1.95405, 3.9081, 9.77025], [1.95405, 5.86215, 7.8162], [0.0, 7.8162, 0.0], [0.0, 9.77025, 1.95405], [1.95405, 7.8162, 1.95405], [1.95405, 9.77025, 0.0], [0.0, 7.8162, 3.9081], [0.0, 9.77025, 5.86215], [1.95405, 7.8162, 5.86215], [1.95405, 9.77025, 3.9081], [0.0, 7.8162, 7.8162], [0.0, 9.77025, 9.77025], [1.95405, 7.8162, 9.77025], [1.95405, 9.77025, 7.8162], [3.9081, 0.0, 0.0], [3.9081, 1.95405, 1.95405], [5.86215, 0.0, 1.95405], [5.86215, 1.95405, 0.0], [3.9081, 0.0, 3.9081], [3.9081, 1.95405, 5.86215], [5.86215, 0.0, 5.86215], [5.86215, 1.95405, 3.9081], [3.9081, 0.0, 7.8162], [3.9081, 1.95405, 9.77025], [5.86215, 0.0, 9.77025], [5.86215, 1.95405, 7.8162], [3.9081, 3.9081, 0.0], [3.9081, 5.86215, 1.95405], [5.86215, 3.9081, 1.95405], [5.86215, 5.86215, 0.0], [3.9081, 3.9081, 3.9081], [3.9081, 5.86215, 5.86215], [5.86215, 3.9081, 5.86215], [5.86215, 5.86215, 3.9081], [3.9081, 3.9081, 7.8162], [3.9081, 5.86215, 9.77025], [5.86215, 3.9081, 9.77025], [5.86215, 5.86215, 7.8162], [3.9081, 7.8162, 0.0], [3.9081, 9.77025, 1.95405], [5.86215, 7.8162, 1.95405], [5.86215, 9.77025, 0.0], [3.9081, 7.8162, 3.9081], [3.9081, 9.77025, 5.86215], [5.86215, 7.8162, 5.86215], [5.86215, 9.77025, 3.9081], [3.9081, 7.8162, 7.8162], [3.9081, 9.77025, 9.77025], [5.86215, 7.8162, 9.77025], [5.86215, 9.77025, 7.8162], [7.8162, 0.0, 0.0], [7.8162, 1.95405, 1.95405], [9.77025, 0.0, 1.95405], [9.77025, 1.95405, 0.0], [7.8162, 0.0, 3.9081], [7.8162, 1.95405, 5.86215], [9.77025, 0.0, 5.86215], [9.77025, 1.95405, 3.9081], [7.8162, 0.0, 7.8162], [7.8162, 1.95405, 9.77025], [9.77025, 0.0, 9.77025], [9.77025, 1.95405, 7.8162], [7.8162, 3.9081, 0.0], [7.8162, 5.86215, 1.95405], [9.77025, 3.9081, 1.95405], [9.77025, 5.86215, 0.0], [7.8162, 3.9081, 3.9081], [7.8162, 5.86215, 5.86215], [9.77025, 3.9081, 5.86215], [9.77025, 5.86215, 3.9081], [7.8162, 3.9081, 7.8162], [7.8162, 5.86215, 9.77025], [9.77025, 3.9081, 9.77025], [9.77025, 5.86215, 7.8162], [7.8162, 7.8162, 0.0], [7.8162, 9.77025, 1.95405], [9.77025, 7.8162, 1.95405], [9.77025, 9.77025, 0.0], [7.8162, 7.8162, 3.9081], [7.8162, 9.77025, 5.86215], [9.77025, 7.8162, 5.86215], [9.77025, 9.77025, 3.9081], [7.8162, 7.8162, 7.8162], [7.8162, 9.77025, 9.77025], [9.77025, 7.8162, 9.77025], [9.77025, 9.77025, 7.8162]]}, "relaxed_by_dft_angstrom": {"symbols": ["Pd", "Pd", "Pd", "Pd", "Pd", "Pd", "Pd", "Pd", "Pd", "Pd", "Pd", "Pd", "Pd", "Pd", "Pd", "Pd", "Pd", "Pd", "Pd", "Pd", "Pd", "Pd", "Pd", "Pd", "Pd", "Pd", "Pd", "Pd", "Pd", "Pd", "Pd", "Pd", "Pd", "Pd", "Pd", "Pd", "Pd", "Pd", "Pd", "Pd", "Pd", "Pd", "Pd", "Pd", "Pd", "Pd", "Pd", "Pd", "Pd", "Pd", "Pd", "Pd", "Pd", "Pd", "Pd", "Pd", "Pd", "Pd", "Pd", "Pd", "Pd", "Pd", "Pd", "Pd", "Pd", "Pd", "Pd", "Pd", "Pd", "Pd", "Pd", "Pd", "Pd", "Pd", "Pd", "Pd", "Pd", "Pd", "Pd", "Pd", "Pd", "Pd", "Pd", "Pd", "Pd", "Pd", "Pd", "Pd", "Pd", "Pd", "Pd", "Pd", "Pd", "Pd", "Pd", "Pd", "Pd", "Pd", "Pd", "Pd", "Pd", "Pd", "Pd", "Pd", "Pd", "Pd", "Pd", "Pd"], "cell": [[11.7243, 0.0, 0.0], [0.0, 11.7243, 0.0], [0.0, 0.0, 11.7243]], "positions": [[0.0, 0.0, 0.0], [0.0, 1.95405, 1.95405], [1.95405, 0.0, 1.95405], [1.95405, 1.95405, 0.0], [0.0, 0.0, 3.9081], [0.0, 1.95405, 5.86215], [1.95405, 0.0, 5.86215], [1.95405, 1.95405, 3.9081], [0.0, 0.0, 7.8162], [0.0, 1.95405, 9.77025], [1.95405, 0.0, 9.77025], [1.95405, 1.95405, 7.8162], [0.0, 3.9081, 0.0], [0.0, 5.86215, 1.95405], [1.95405, 3.9081, 1.95405], [1.95405, 5.86215, 0.0], [0.0, 3.9081, 3.9081], [0.0, 5.86215, 5.86215], [1.95405, 3.9081, 5.86215], [1.95405, 5.86215, 3.9081], [0.0, 3.9081, 7.8162], [0.0, 5.86215, 9.77025], [1.95405, 3.9081, 9.77025], [1.95405, 5.86215, 7.8162], [0.0, 7.8162, 0.0], [0.0, 9.77025, 1.95405], [1.95405, 7.8162, 1.95405], [1.95405, 9.77025, 0.0], [0.0, 7.8162, 3.9081], [0.0, 9.77025, 5.86215], [1.95405, 7.8162, 5.86215], [1.95405, 9.77025, 3.9081], [0.0, 7.8162, 7.8162], [0.0, 9.77025, 9.77025], [1.95405, 7.8162, 9.77025], [1.95405, 9.77025, 7.8162], [3.9081, 0.0, 0.0], [3.9081, 1.95405, 1.95405], [5.86215, 0.0, 1.95405], [5.86215, 1.95405, 0.0], [3.9081, 0.0, 3.9081], [3.9081, 1.95405, 5.86215], [5.86215, 0.0, 5.86215], [5.86215, 1.95405, 3.9081], [3.9081, 0.0, 7.8162], [3.9081, 1.95405, 9.77025], [5.86215, 0.0, 9.77025], [5.86215, 1.95405, 7.8162], [3.9081, 3.9081, 0.0], [3.9081, 5.86215, 1.95405], [5.86215, 3.9081, 1.95405], [5.86215, 5.86215, 0.0], [3.9081, 3.9081, 3.9081], [3.9081, 5.86215, 5.86215], [5.86215, 3.9081, 5.86215], [5.86215, 5.86215, 3.9081], [3.9081, 3.9081, 7.8162], [3.9081, 5.86215, 9.77025], [5.86215, 3.9081, 9.77025], [5.86215, 5.86215, 7.8162], [3.9081, 7.8162, 0.0], [3.9081, 9.77025, 1.95405], [5.86215, 7.8162, 1.95405], [5.86215, 9.77025, 0.0], [3.9081, 7.8162, 3.9081], [3.9081, 9.77025, 5.86215], [5.86215, 7.8162, 5.86215], [5.86215, 9.77025, 3.9081], [3.9081, 7.8162, 7.8162], [3.9081, 9.77025, 9.77025], [5.86215, 7.8162, 9.77025], [5.86215, 9.77025, 7.8162], [7.8162, 0.0, 0.0], [7.8162, 1.95405, 1.95405], [9.77025, 0.0, 1.95405], [9.77025, 1.95405, 0.0], [7.8162, 0.0, 3.9081], [7.8162, 1.95405, 5.86215], [9.77025, 0.0, 5.86215], [9.77025, 1.95405, 3.9081], [7.8162, 0.0, 7.8162], [7.8162, 1.95405, 9.77025], [9.77025, 0.0, 9.77025], [9.77025, 1.95405, 7.8162], [7.8162, 3.9081, 0.0], [7.8162, 5.86215, 1.95405], [9.77025, 3.9081, 1.95405], [9.77025, 5.86215, 0.0], [7.8162, 3.9081, 3.9081], [7.8162, 5.86215, 5.86215], [9.77025, 3.9081, 5.86215], [9.77025, 5.86215, 3.9081], [7.8162, 3.9081, 7.8162], [7.8162, 5.86215, 9.77025], [9.77025, 3.9081, 9.77025], [9.77025, 5.86215, 7.8162], [7.8162, 7.8162, 0.0], [7.8162, 9.77025, 1.95405], [9.77025, 7.8162, 1.95405], [9.77025, 9.77025, 0.0], [7.8162, 7.8162, 3.9081], [7.8162, 9.77025, 5.86215], [9.77025, 7.8162, 5.86215], [9.77025, 9.77025, 3.9081], [7.8162, 7.8162, 7.8162], [7.8162, 9.77025, 9.77025], [9.77025, 7.8162, 9.77025], [9.77025, 9.77025, 7.8162]]}}, {"cell": "grain with one Os", "site": "in place of one Pd, 12 neighbours at 2.72 Å and the next at 3.92", "energy_from_the_grain_eV": 0.0, "k_mesh": [6, 6, 6], "energy_eV": -758870.0462167278, "stress_GPa": [[0.0272, 0.0, 0.0], [0.0, 0.0272, 0.0], [0.0, 0.0, 0.0272]], "total_site_moment_bohr_magnetons": 0.0, "start_made_by": "relaxation in the learned potential PET-OMat", "start_angstrom": {"symbols": ["Os", "Pd", "Pd", "Pd", "Pd", "Pd", "Pd", "Pd", "Pd", "Pd", "Pd", "Pd", "Pd", "Pd", "Pd", "Pd", "Pd", "Pd", "Pd", "Pd", "Pd", "Pd", "Pd", "Pd", "Pd", "Pd", "Pd", "Pd", "Pd", "Pd", "Pd", "Pd", "Pd", "Pd", "Pd", "Pd", "Pd", "Pd", "Pd", "Pd", "Pd", "Pd", "Pd", "Pd", "Pd", "Pd", "Pd", "Pd", "Pd", "Pd", "Pd", "Pd", "Pd", "Pd", "Pd", "Pd", "Pd", "Pd", "Pd", "Pd", "Pd", "Pd", "Pd", "Pd", "Pd", "Pd", "Pd", "Pd", "Pd", "Pd", "Pd", "Pd", "Pd", "Pd", "Pd", "Pd", "Pd", "Pd", "Pd", "Pd", "Pd", "Pd", "Pd", "Pd", "Pd", "Pd", "Pd", "Pd", "Pd", "Pd", "Pd", "Pd", "Pd", "Pd", "Pd", "Pd", "Pd", "Pd", "Pd", "Pd", "Pd", "Pd", "Pd", "Pd", "Pd", "Pd", "Pd", "Pd"], "cell": [[11.7243, 0.0, 0.0], [0.0, 11.7243, 0.0], [0.0, 0.0, 11.7243]], "positions": [[0.001141, 0.002503, 0.005775], [0.001141, 1.925655, 1.928927], [1.924293, 0.002503, 1.928927], [1.924293, 1.925655, 0.005775], [0.001141, 0.002503, 3.924976], [0.001141, 1.958177, 5.867925], [1.956815, 0.002503, 5.867925], [1.951476, 1.952838, 3.909261], [0.001141, 0.002503, 7.810875], [0.001141, 1.925655, 9.806923], [1.924293, 0.002503, 9.806923], [1.951476, 1.952838, 7.826589], [0.001141, 3.921704, 0.005775], [0.001141, 5.864653, 1.961449], [1.951476, 3.905989, 1.95611], [1.956815, 5.864653, 0.005775], [0.001141, 3.896522, 3.899794], [0.001141, 5.864653, 5.867925], [1.950692, 3.909511, 5.867925], [1.950692, 5.864653, 3.912783], [0.001141, 3.896522, 7.836056], [0.001141, 5.864653, 9.774401], [1.951476, 3.905989, 9.77974], [1.950692, 5.864653, 7.823067], [0.001141, 7.807603, 0.005775], [0.001141, 9.803651, 1.928927], [1.951476, 7.823317, 1.95611], [1.924293, 9.803651, 0.005775], [0.001141, 7.832784, 3.899794], [0.001141, 9.771129, 5.867925], [1.950692, 7.819795, 5.867925], [1.951476, 9.776468, 3.909261], [0.001141, 7.832784, 7.836056], [0.001141, 9.803651, 9.806923], [1.951476, 7.823317, 9.77974], [1.951476, 9.776468, 7.826589], [3.920342, 0.002503, 0.005775], [3.904627, 1.952838, 1.95611], [5.863291, 0.002503, 1.961449], [5.863291, 1.958177, 0.005775], [3.895161, 0.002503, 3.899794], [3.908149, 1.952054, 5.867925], [5.863291, 0.002503, 5.867925], [5.863291, 1.952054, 3.912783], [3.895161, 0.002503, 7.836056], [3.904627, 1.952838, 9.77974], [5.863291, 0.002503, 9.774401], [5.863291, 1.952054, 7.823067], [3.895161, 3.896522, 0.005775], [3.908149, 5.864653, 1.955326], [5.863291, 3.909511, 1.955326], [5.863291, 5.864653, 0.005775], [3.906563, 3.907925, 3.911197], [3.906811, 5.864653, 5.867925], [5.863291, 3.908172, 5.867925], [5.863291, 5.864653, 3.911444], [3.906563, 3.907925, 7.824653], [3.908149, 5.864653, 9.780525], [5.863291, 3.909511, 9.780525], [5.863291, 5.864653, 7.824406], [3.895161, 7.832784, 0.005775], [3.904627, 9.776468, 1.95611], [5.863291, 7.819795, 1.955326], [5.863291, 9.771129, 0.005775], [3.906563, 7.821381, 3.911197], [3.908149, 9.777253, 5.867925], [5.863291, 7.821134, 5.867925], [5.863291, 9.777253, 3.912783], [3.906563, 7.821381, 7.824653], [3.904627, 9.776468, 9.77974], [5.863291, 7.819795, 9.780525], [5.863291, 9.777253, 7.823067], [7.806241, 0.002503, 0.005775], [7.821955, 1.952838, 1.95611], [9.80229, 0.002503, 1.928927], [9.80229, 1.925655, 0.005775], [7.831422, 0.002503, 3.899794], [7.818433, 1.952054, 5.867925], [9.769768, 0.002503, 5.867925], [9.775107, 1.952838, 3.909261], [7.831422, 0.002503, 7.836056], [7.821955, 1.952838, 9.77974], [9.80229, 0.002503, 9.806923], [9.775107, 1.952838, 7.826589], [7.831422, 3.896522, 0.005775], [7.818433, 5.864653, 1.955326], [9.775107, 3.905989, 1.95611], [9.769768, 5.864653, 0.005775], [7.82002, 3.907925, 3.911197], [7.819772, 5.864653, 5.867925], [9.775891, 3.909511, 5.867925], [9.775891, 5.864653, 3.912783], [7.82002, 3.907925, 7.824653], [7.818433, 5.864653, 9.780525], [9.775107, 3.905989, 9.77974], [9.775891, 5.864653, 7.823067], [7.831422, 7.832784, 0.005775], [7.821955, 9.776468, 1.95611], [9.775107, 7.823317, 1.95611], [9.80229, 9.803651, 0.005775], [7.82002, 7.821381, 3.911197], [7.818433, 9.777253, 5.867925], [9.775891, 7.819795, 5.867925], [9.775107, 9.776468, 3.909261], [7.82002, 7.821381, 7.824653], [7.821955, 9.776468, 9.77974], [9.775107, 7.823317, 9.77974], [9.775107, 9.776468, 7.826589]]}, "relaxed_by_dft_angstrom": {"symbols": ["Os", "Pd", "Pd", "Pd", "Pd", "Pd", "Pd", "Pd", "Pd", "Pd", "Pd", "Pd", "Pd", "Pd", "Pd", "Pd", "Pd", "Pd", "Pd", "Pd", "Pd", "Pd", "Pd", "Pd", "Pd", "Pd", "Pd", "Pd", "Pd", "Pd", "Pd", "Pd", "Pd", "Pd", "Pd", "Pd", "Pd", "Pd", "Pd", "Pd", "Pd", "Pd", "Pd", "Pd", "Pd", "Pd", "Pd", "Pd", "Pd", "Pd", "Pd", "Pd", "Pd", "Pd", "Pd", "Pd", "Pd", "Pd", "Pd", "Pd", "Pd", "Pd", "Pd", "Pd", "Pd", "Pd", "Pd", "Pd", "Pd", "Pd", "Pd", "Pd", "Pd", "Pd", "Pd", "Pd", "Pd", "Pd", "Pd", "Pd", "Pd", "Pd", "Pd", "Pd", "Pd", "Pd", "Pd", "Pd", "Pd", "Pd", "Pd", "Pd", "Pd", "Pd", "Pd", "Pd", "Pd", "Pd", "Pd", "Pd", "Pd", "Pd", "Pd", "Pd", "Pd", "Pd", "Pd", "Pd"], "cell": [[11.7243, 0.0, 0.0], [0.0, 11.7243, 0.0], [0.0, 0.0, 11.7243]], "positions": [[0.001141, 0.002503, 0.005775], [0.001141, 1.925655, 1.928927], [1.924293, 0.002503, 1.928927], [1.924293, 1.925655, 0.005775], [0.001141, 0.002503, 3.924976], [0.001141, 1.958177, 5.867925], [1.956815, 0.002503, 5.867925], [1.951476, 1.952838, 3.909261], [0.001141, 0.002503, 7.810875], [0.001141, 1.925655, 9.806923], [1.924293, 0.002503, 9.806923], [1.951476, 1.952838, 7.826589], [0.001141, 3.921704, 0.005775], [0.001141, 5.864653, 1.961449], [1.951476, 3.905989, 1.95611], [1.956815, 5.864653, 0.005775], [0.001141, 3.896522, 3.899794], [0.001141, 5.864653, 5.867925], [1.950692, 3.909511, 5.867925], [1.950692, 5.864653, 3.912783], [0.001141, 3.896522, 7.836056], [0.001141, 5.864653, 9.774401], [1.951476, 3.905989, 9.77974], [1.950692, 5.864653, 7.823067], [0.001141, 7.807603, 0.005775], [0.001141, 9.803651, 1.928927], [1.951476, 7.823317, 1.95611], [1.924293, 9.803651, 0.005775], [0.001141, 7.832784, 3.899794], [0.001141, 9.771129, 5.867925], [1.950692, 7.819795, 5.867925], [1.951476, 9.776468, 3.909261], [0.001141, 7.832784, 7.836056], [0.001141, 9.803651, 9.806923], [1.951476, 7.823317, 9.77974], [1.951476, 9.776468, 7.826589], [3.920342, 0.002503, 0.005775], [3.904627, 1.952838, 1.95611], [5.863291, 0.002503, 1.961449], [5.863291, 1.958177, 0.005775], [3.89516, 0.002503, 3.899794], [3.908149, 1.952054, 5.867925], [5.863291, 0.002503, 5.867925], [5.863291, 1.952054, 3.912783], [3.89516, 0.002503, 7.836056], [3.904627, 1.952838, 9.77974], [5.863291, 0.002503, 9.774401], [5.863291, 1.952054, 7.823067], [3.89516, 3.896522, 0.005775], [3.908149, 5.864653, 1.955326], [5.863291, 3.909511, 1.955326], [5.863291, 5.864653, 0.005775], [3.906563, 3.907925, 3.911197], [3.90681, 5.864653, 5.867925], [5.863291, 3.908172, 5.867925], [5.863291, 5.864653, 3.911444], [3.906563, 3.907925, 7.824653], [3.908149, 5.864653, 9.780525], [5.863291, 3.909511, 9.780525], [5.863291, 5.864653, 7.824406], [3.89516, 7.832784, 0.005775], [3.904627, 9.776468, 1.95611], [5.863291, 7.819795, 1.955326], [5.863291, 9.771129, 0.005775], [3.906563, 7.821381, 3.911197], [3.908149, 9.777253, 5.867925], [5.863291, 7.821134, 5.867925], [5.863291, 9.777253, 3.912783], [3.906563, 7.821381, 7.824653], [3.904627, 9.776468, 9.77974], [5.863291, 7.819795, 9.780525], [5.863291, 9.777253, 7.823067], [7.806241, 0.002503, 0.005775], [7.821955, 1.952838, 1.95611], [9.802289, 0.002503, 1.928927], [9.802289, 1.925655, 0.005775], [7.831422, 0.002503, 3.899794], [7.818433, 1.952054, 5.867925], [9.769767, 0.002503, 5.867925], [9.775106, 1.952838, 3.909261], [7.831422, 0.002503, 7.836056], [7.821955, 1.952838, 9.77974], [9.802289, 0.002503, 9.806923], [9.775106, 1.952838, 7.826589], [7.831422, 3.896522, 0.005775], [7.818433, 5.864653, 1.955326], [9.775106, 3.905989, 1.95611], [9.769767, 5.864653, 0.005775], [7.820019, 3.907925, 3.911197], [7.819772, 5.864653, 5.867925], [9.775891, 3.909511, 5.867925], [9.775891, 5.864653, 3.912783], [7.820019, 3.907925, 7.824653], [7.818433, 5.864653, 9.780525], [9.775106, 3.905989, 9.77974], [9.775891, 5.864653, 7.823067], [7.831422, 7.832784, 0.005775], [7.821955, 9.776468, 1.95611], [9.775106, 7.823317, 1.95611], [9.802289, 9.803651, 0.005775], [7.820019, 7.821381, 3.911197], [7.818433, 9.777253, 5.867925], [9.775891, 7.819795, 5.867925], [9.775106, 9.776468, 3.909261], [7.820019, 7.821381, 7.824653], [7.821955, 9.776468, 9.77974], [9.775106, 7.823317, 9.77974], [9.775106, 9.776468, 7.826589]]}}, {"cell": "clean Σ5(210) tilt boundary", "k_mesh": [4, 4, 2], "energy_eV": -614736.0621304845, "stress_GPa": [[2.4553, -0.009, 0.0613], [-0.009, 2.2455, 0.0176], [0.0613, 0.0176, -0.5007]], "total_site_moment_bohr_magnetons": 0.0, "start_made_by": "relaxation in the learned potential PET-OMat", "start_angstrom": {"symbols": ["Pd", "Pd", "Pd", "Pd", "Pd", "Pd", "Pd", "Pd", "Pd", "Pd", "Pd", "Pd", "Pd", "Pd", "Pd", "Pd", "Pd", "Pd", "Pd", "Pd", "Pd", "Pd", "Pd", "Pd", "Pd", "Pd", "Pd", "Pd", "Pd", "Pd", "Pd", "Pd", "Pd", "Pd", "Pd", "Pd", "Pd", "Pd", "Pd", "Pd", "Pd", "Pd", "Pd", "Pd", "Pd", "Pd", "Pd", "Pd", "Pd", "Pd", "Pd", "Pd", "Pd", "Pd", "Pd", "Pd", "Pd", "Pd", "Pd", "Pd", "Pd", "Pd", "Pd", "Pd", "Pd", "Pd", "Pd", "Pd", "Pd", "Pd", "Pd", "Pd", "Pd", "Pd", "Pd", "Pd", "Pd", "Pd", "Pd", "Pd", "Pd", "Pd", "Pd", "Pd", "Pd", "Pd", "Pd", "Pd"], "cell": [[7.8162, 0.0, 0.0], [0.0, 8.738777, 0.0], [-1.921483, 1.092347, 19.982565]], "positions": [[0.003328, 1.117722, 15.437052], [1.962753, 2.862383, 16.657819], [0.008077, 4.580934, 17.268816], [0.009167, 1.916829, 18.228467], [1.964155, 3.718393, 19.146506], [5.872721, 1.090583, 19.993841], [1.932519, 1.739813, 0.858611], [3.887507, 3.541377, 1.77665], [3.888597, 0.877273, 2.736301], [1.933921, 2.595823, 3.347298], [1.939297, 8.709873, 4.568064], [1.952086, 2.765202, 14.203869], [3.906492, 4.481781, 13.620165], [-0.002989, 1.815455, 12.638717], [1.949822, 3.610019, 11.7161], [1.949211, 0.979267, 10.899016], [-0.005713, 2.729103, 10.002558], [1.947464, 4.47894, 9.1061], [1.946852, 1.848188, 8.289016], [3.899663, 3.642751, 7.3664], [-0.009818, 0.976425, 6.384951], [1.944588, 2.693004, 5.801248], [1.957378, 5.48711, 15.437052], [3.916803, 7.231772, 16.657819], [1.962127, 8.950322, 17.268816], [1.963217, 6.286218, 18.228467], [3.918205, 8.087782, 19.146506], [0.010571, 5.459971, 19.993841], [3.886569, 6.109202, 0.858611], [5.841557, 7.910766, 1.77665], [5.842647, 5.246661, 2.736301], [3.887971, 6.965212, 3.347298], [3.893347, 4.340485, 4.568064], [3.906136, 7.134591, 14.203869], [5.860542, 8.85117, 13.620165], [1.951061, 6.184844, 12.638717], [3.903872, 7.979407, 11.7161], [3.903261, 5.348656, 10.899016], [1.948337, 7.098492, 10.002558], [3.901514, 8.848328, 9.1061], [3.900902, 6.217576, 8.289016], [5.853713, 8.01214, 7.3664], [1.944232, 5.345814, 6.384951], [3.898638, 7.062393, 5.801248], [3.911428, 1.117722, 15.437052], [5.870853, 2.862383, 16.657819], [3.916177, 4.580934, 17.268816], [3.917267, 1.916829, 18.228467], [5.872255, 3.718393, 19.146506], [1.964621, 1.090583, 19.993841], [5.840619, 1.739813, 0.858611], [-0.020593, 3.541377, 1.77665], [-0.019503, 0.877273, 2.736301], [5.842021, 2.595823, 3.347298], [5.847397, 8.709873, 4.568064], [5.860186, 2.765202, 14.203869], [-0.001608, 4.481781, 13.620165], [3.905111, 1.815455, 12.638717], [5.857922, 3.610019, 11.7161], [5.857311, 0.979267, 10.899016], [3.902387, 2.729103, 10.002558], [5.855564, 4.47894, 9.1061], [5.854952, 1.848188, 8.289016], [-0.008437, 3.642751, 7.3664], [3.898282, 0.976425, 6.384951], [5.852688, 2.693004, 5.801248], [5.865478, 5.48711, 15.437052], [0.008703, 7.231772, 16.657819], [5.870227, 8.950322, 17.268816], [5.871317, 6.286218, 18.228467], [0.010105, 8.087782, 19.146506], [3.918671, 5.459971, 19.993841], [-0.021531, 6.109202, 0.858611], [1.933457, 7.910766, 1.77665], [1.934547, 5.246661, 2.736301], [-0.020129, 6.965212, 3.347298], [-0.014753, 4.340485, 4.568064], [-0.001964, 7.134591, 14.203869], [1.952442, 8.85117, 13.620165], [5.859161, 6.184844, 12.638717], [-0.004228, 7.979407, 11.7161], [-0.004839, 5.348656, 10.899016], [5.856437, 7.098492, 10.002558], [-0.006586, 8.848328, 9.1061], [-0.007198, 6.217576, 8.289016], [1.945613, 8.01214, 7.3664], [5.852332, 5.345814, 6.384951], [-0.009462, 7.062393, 5.801248]]}, "relaxed_by_dft_angstrom": {"symbols": ["Pd", "Pd", "Pd", "Pd", "Pd", "Pd", "Pd", "Pd", "Pd", "Pd", "Pd", "Pd", "Pd", "Pd", "Pd", "Pd", "Pd", "Pd", "Pd", "Pd", "Pd", "Pd", "Pd", "Pd", "Pd", "Pd", "Pd", "Pd", "Pd", "Pd", "Pd", "Pd", "Pd", "Pd", "Pd", "Pd", "Pd", "Pd", "Pd", "Pd", "Pd", "Pd", "Pd", "Pd", "Pd", "Pd", "Pd", "Pd", "Pd", "Pd", "Pd", "Pd", "Pd", "Pd", "Pd", "Pd", "Pd", "Pd", "Pd", "Pd", "Pd", "Pd", "Pd", "Pd", "Pd", "Pd", "Pd", "Pd", "Pd", "Pd", "Pd", "Pd", "Pd", "Pd", "Pd", "Pd", "Pd", "Pd", "Pd", "Pd", "Pd", "Pd", "Pd", "Pd", "Pd", "Pd", "Pd", "Pd"], "cell": [[7.8162, 0.0, 0.0], [0.0, 8.738777, 0.0], [-1.921483, 1.092347, 19.982565]], "positions": [[0.003328, 1.117722, 15.437052], [1.962753, 2.862383, 16.657819], [0.008077, 4.580934, 17.268816], [0.009167, 1.916829, 18.228467], [1.964155, 3.718393, 19.146506], [5.872721, 1.090583, 19.993841], [1.932519, 1.739813, 0.858611], [3.887507, 3.541377, 1.77665], [3.888597, 0.877273, 2.736301], [1.933921, 2.595823, 3.347298], [1.939297, 8.709873, 4.568064], [1.952086, 2.765202, 14.203869], [3.906492, 4.481781, 13.620165], [-0.002989, 1.815455, 12.638717], [1.949822, 3.610019, 11.7161], [1.949211, 0.979267, 10.899016], [-0.005713, 2.729103, 10.002558], [1.947464, 4.47894, 9.1061], [1.946852, 1.848188, 8.289016], [3.899663, 3.642751, 7.3664], [-0.009818, 0.976425, 6.384951], [1.944588, 2.693004, 5.801248], [1.957378, 5.48711, 15.437052], [3.916803, 7.231772, 16.657819], [1.962127, 8.950322, 17.268816], [1.963217, 6.286218, 18.228467], [3.918205, 8.087782, 19.146506], [0.010571, 5.459971, 19.993841], [3.886569, 6.109202, 0.858611], [5.841557, 7.910766, 1.77665], [5.842647, 5.246661, 2.736301], [3.887971, 6.965212, 3.347298], [3.893347, 4.340485, 4.568064], [3.906136, 7.134591, 14.203869], [5.860542, 8.85117, 13.620165], [1.951061, 6.184844, 12.638717], [3.903872, 7.979407, 11.7161], [3.903261, 5.348656, 10.899016], [1.948337, 7.098492, 10.002558], [3.901514, 8.848328, 9.1061], [3.900902, 6.217576, 8.289016], [5.853713, 8.01214, 7.3664], [1.944232, 5.345814, 6.384951], [3.898638, 7.062393, 5.801248], [3.911428, 1.117722, 15.437052], [5.870853, 2.862383, 16.657819], [3.916177, 4.580934, 17.268816], [3.917267, 1.916829, 18.228467], [5.872255, 3.718393, 19.146506], [1.964621, 1.090583, 19.993841], [5.840619, 1.739813, 0.858611], [-0.020593, 3.541377, 1.77665], [-0.019503, 0.877273, 2.736301], [5.842021, 2.595823, 3.347298], [5.847397, 8.709873, 4.568064], [5.860186, 2.765202, 14.203869], [-0.001608, 4.481781, 13.620165], [3.905111, 1.815455, 12.638717], [5.857922, 3.610019, 11.7161], [5.857311, 0.979267, 10.899016], [3.902387, 2.729103, 10.002558], [5.855564, 4.47894, 9.1061], [5.854952, 1.848188, 8.289016], [-0.008437, 3.642751, 7.3664], [3.898282, 0.976425, 6.384951], [5.852688, 2.693004, 5.801248], [5.865478, 5.48711, 15.437052], [0.008703, 7.231772, 16.657819], [5.870227, 8.950322, 17.268816], [5.871317, 6.286218, 18.228467], [0.010105, 8.087782, 19.146506], [3.918671, 5.459971, 19.993841], [-0.021531, 6.109202, 0.858611], [1.933457, 7.910766, 1.77665], [1.934547, 5.246661, 2.736301], [-0.020129, 6.965212, 3.347298], [-0.014753, 4.340485, 4.568064], [-0.001964, 7.134591, 14.203869], [1.952442, 8.85117, 13.620165], [5.859161, 6.184844, 12.638717], [-0.004228, 7.979407, 11.7161], [-0.004839, 5.348656, 10.899016], [5.856437, 7.098492, 10.002558], [-0.006586, 8.848328, 9.1061], [-0.007198, 6.217576, 8.289016], [1.945613, 8.01214, 7.3664], [5.852332, 5.345814, 6.384951], [-0.009462, 7.062393, 5.801248]]}}, {"cell": "Σ5(210) tilt boundary with one Os", "site": "in place of one Pd, 0.4 Å from site 1, 9 neighbours at 2.43–2.59 Å and the next at 3.60", "energy_from_the_grain_eV": -0.624, "k_mesh": [4, 4, 2], "energy_eV": -619147.9120706109, "stress_GPa": [[2.4082, 0.0041, 0.063], [0.0041, 2.1069, -0.2674], [0.063, -0.2674, 0.2373]], "total_site_moment_bohr_magnetons": 0.0, "start_made_by": "relaxation in the learned potential PET-OMat", "start_angstrom": {"symbols": ["Pd", "Pd", "Pd", "Pd", "Pd", "Pd", "Pd", "Pd", "Pd", "Pd", "Pd", "Pd", "Pd", "Pd", "Pd", "Pd", "Pd", "Pd", "Pd", "Pd", "Pd", "Pd", "Pd", "Pd", "Pd", "Pd", "Pd", "Pd", "Pd", "Pd", "Pd", "Pd", "Pd", "Pd", "Pd", "Pd", "Pd", "Pd", "Pd", "Pd", "Pd", "Pd", "Pd", "Os", "Pd", "Pd", "Pd", "Pd", "Pd", "Pd", "Pd", "Pd", "Pd", "Pd", "Pd", "Pd", "Pd", "Pd", "Pd", "Pd", "Pd", "Pd", "Pd", "Pd", "Pd", "Pd", "Pd", "Pd", "Pd", "Pd", "Pd", "Pd", "Pd", "Pd", "Pd", "Pd", "Pd", "Pd", "Pd", "Pd", "Pd", "Pd", "Pd", "Pd", "Pd", "Pd", "Pd", "Pd"], "cell": [[7.8162, 0.0, 0.0], [0.0, 8.738777, 0.0], [-1.921483, 1.092347, 19.982565]], "positions": [[0.001899, 1.121507, 15.437066], [1.963372, 2.705049, 16.659233], [0.010039, 4.421059, 17.265378], [0.011006, 1.742021, 18.237991], [1.966596, 3.541328, 19.150183], [5.875994, 0.902631, 20.016623], [1.940027, 1.543893, 0.871006], [3.889746, 3.321495, 1.777955], [3.890867, 0.672861, 2.742012], [1.92142, 2.378315, 3.381263], [1.984023, 8.599843, 4.599941], [1.947966, 2.925293, 14.207303], [3.905094, 4.641668, 13.603243], [-0.005066, 1.983655, 12.641724], [1.951811, 3.782005, 11.705492], [1.950161, 1.147722, 10.916321], [-0.007595, 2.904787, 9.995093], [1.952826, 4.654505, 9.057812], [1.92335, 2.001802, 8.304115], [3.898164, 3.758766, 7.3501], [-0.01132, 1.085867, 6.356939], [1.88357, 2.846936, 5.821531], [1.956551, 5.49182, 15.446974], [3.919601, 7.07564, 16.690851], [1.963987, 8.789393, 17.26061], [1.964092, 6.121819, 18.259984], [3.911208, 7.914273, 19.187437], [0.018627, 5.28156, 20.013008], [3.889227, 5.933505, 0.951176], [5.81054, 7.706062, 1.829728], [5.846897, 5.045964, 2.742301], [3.89047, 6.708687, 3.57653], [3.89308, 4.096712, 4.493559], [3.903449, 7.282007, 14.238082], [5.858908, 9.006102, 13.614953], [1.953369, 6.345691, 12.648989], [3.901901, 8.137578, 11.74332], [3.90198, 5.521398, 10.862091], [1.955787, 7.263994, 10.014243], [3.899808, 9.023681, 9.130779], [3.898632, 6.377419, 8.217176], [5.842935, 8.155637, 7.371495], [2.129191, 5.559803, 6.143296], [3.895971, 7.417397, 5.90363], [3.913782, 1.123231, 15.4387], [5.871921, 2.706564, 16.664189], [3.917168, 4.420435, 17.265264], [3.918678, 1.74255, 18.238556], [5.874905, 3.539582, 19.159434], [1.967008, 0.90801, 20.005276], [5.838805, 1.543743, 0.870789], [-0.018457, 3.333089, 1.787965], [-0.016936, 0.672104, 2.732592], [5.859797, 2.378005, 3.380909], [5.80441, 8.601046, 4.600121], [5.859225, 2.923404, 14.210211], [-0.003891, 4.642781, 13.595459], [3.903382, 1.984929, 12.647413], [5.852764, 3.781336, 11.706736], [5.853202, 1.147568, 10.915594], [3.901145, 2.899587, 9.997266], [5.846592, 4.654777, 9.057392], [5.874889, 2.001275, 8.303547], [-0.01035, 3.884828, 7.343753], [3.896252, 1.156187, 6.365181], [5.907962, 2.846683, 5.821292], [5.866965, 5.490578, 15.447068], [0.007326, 7.077864, 16.686449], [5.871424, 8.790166, 17.274341], [5.873812, 6.119872, 18.26114], [0.02239, 7.913928, 19.186222], [3.915918, 5.281725, 20.012392], [-0.018885, 5.927428, 0.895743], [1.969122, 7.706076, 1.829674], [1.934391, 5.045986, 2.742188], [-0.017634, 6.804701, 3.380456], [-0.014706, 4.325745, 4.554847], [-0.004179, 7.280757, 14.230636], [1.950842, 9.007276, 13.618376], [5.853042, 6.345821, 12.649324], [-0.005425, 8.138154, 11.734674], [-0.007017, 5.516284, 10.88629], [5.845656, 7.264302, 10.013716], [-0.007997, 9.00095, 9.11362], [-0.008407, 6.384426, 8.300716], [1.952645, 8.156132, 7.372338], [5.662486, 5.560871, 6.137483], [-0.01187, 7.122932, 5.825617]]}, "relaxed_by_dft_angstrom": {"symbols": ["Pd", "Pd", "Pd", "Pd", "Pd", "Pd", "Pd", "Pd", "Pd", "Pd", "Pd", "Pd", "Pd", "Pd", "Pd", "Pd", "Pd", "Pd", "Pd", "Pd", "Pd", "Pd", "Pd", "Pd", "Pd", "Pd", "Pd", "Pd", "Pd", "Pd", "Pd", "Pd", "Pd", "Pd", "Pd", "Pd", "Pd", "Pd", "Pd", "Pd", "Pd", "Pd", "Pd", "Os", "Pd", "Pd", "Pd", "Pd", "Pd", "Pd", "Pd", "Pd", "Pd", "Pd", "Pd", "Pd", "Pd", "Pd", "Pd", "Pd", "Pd", "Pd", "Pd", "Pd", "Pd", "Pd", "Pd", "Pd", "Pd", "Pd", "Pd", "Pd", "Pd", "Pd", "Pd", "Pd", "Pd", "Pd", "Pd", "Pd", "Pd", "Pd", "Pd", "Pd", "Pd", "Pd", "Pd", "Pd"], "cell": [[7.8162, 0.0, 0.0], [0.0, 8.738777, 0.0], [-1.921483, 1.092347, 19.982565]], "positions": [[-0.00057, 1.128782, 15.436659], [1.96308, 2.697514, 16.660126], [0.012547, 4.417274, 17.255794], [0.011733, 1.737786, 18.23824], [1.965883, 3.538609, 19.148666], [5.87502, 0.898944, 20.015364], [1.937738, 1.537683, 0.869852], [3.889788, 3.312551, 1.780155], [3.891106, 0.66356, 2.740991], [1.917324, 2.361308, 3.384723], [1.990056, 8.591309, 4.595259], [1.9502, 2.937371, 14.203686], [3.906059, 4.646688, 13.610195], [-0.005221, 1.983086, 12.647664], [1.95154, 3.782873, 11.701397], [1.947739, 1.144902, 10.924369], [-0.007817, 2.911889, 9.998664], [1.948392, 4.668811, 9.050427], [1.917554, 2.011541, 8.312846], [3.898586, 3.767508, 7.356209], [-0.011142, 1.094157, 6.345331], [1.88766, 2.861104, 5.830796], [1.955201, 5.500976, 15.444376], [3.918957, 7.070455, 16.696251], [1.963541, 8.784159, 17.253699], [1.964053, 6.119541, 18.265204], [3.909231, 7.910966, 19.192147], [0.018913, 5.275688, 20.013062], [3.889053, 5.930636, 0.961388], [5.811986, 7.699154, 1.832372], [5.849135, 5.037518, 2.745387], [3.891427, 6.694039, 3.594189], [3.893862, 4.067724, 4.478599], [3.902764, 7.290052, 14.237279], [5.858561, 9.008768, 13.631047], [1.956055, 6.346448, 12.650457], [3.901656, 8.138113, 11.743223], [3.901761, 5.518331, 10.856946], [1.956578, 7.26826, 10.015803], [3.900081, 9.036212, 9.136392], [3.899375, 6.386363, 8.209544], [5.842255, 8.161375, 7.372044], [2.15104, 5.57104, 6.086614], [3.896333, 7.433528, 5.908623], [3.914797, 1.130962, 15.437715], [5.872005, 2.704175, 16.665657], [3.913996, 4.41647, 17.254918], [3.916982, 1.738181, 18.238915], [5.873988, 3.533999, 19.155809], [1.966123, 0.904135, 20.006942], [5.839624, 1.537681, 0.869915], [-0.018053, 3.323404, 1.784002], [-0.017024, 0.657557, 2.739792], [5.864026, 2.360943, 3.384205], [5.799384, 8.590294, 4.594278], [5.856506, 2.932091, 14.206295], [-0.004977, 4.646605, 13.605934], [3.903123, 1.986376, 12.648398], [5.852066, 3.782624, 11.702573], [5.855197, 1.144437, 10.92403], [3.901048, 2.904119, 9.993644], [5.851361, 4.669181, 9.049963], [5.88173, 2.011248, 8.31216], [-0.010219, 3.904501, 7.339891], [3.897551, 1.162766, 6.3638], [5.906478, 2.861504, 5.829885], [5.867098, 5.496262, 15.447725], [0.008282, 7.072502, 16.691431], [5.871015, 8.78528, 17.267811], [5.873289, 6.112771, 18.263842], [0.0227, 7.91012, 19.190432], [3.914258, 5.27589, 20.012763], [-0.019195, 5.921652, 0.896857], [1.968185, 7.699108, 1.832513], [1.933429, 5.038, 2.74504], [-0.01744, 6.793915, 3.385159], [-0.012857, 4.300422, 4.543153], [-0.003258, 7.289013, 14.229892], [1.951361, 9.01187, 13.63463], [5.850219, 6.347008, 12.651091], [-0.005562, 8.134748, 11.73832], [-0.00717, 5.515132, 10.893774], [5.844897, 7.268356, 10.015443], [-0.008315, 9.010002, 9.118849], [-0.008122, 6.401737, 8.310566], [1.953687, 8.162252, 7.373024], [5.641786, 5.571504, 6.081343], [-0.010758, 7.127441, 5.835046]]}}, {"cell": "Σ5(210) tilt boundary with one Os", "site": "in place of one Pd, 0.4 Å from site 2, 9 neighbours at 2.42–2.61 Å and the next at 3.55", "energy_from_the_grain_eV": -0.523, "k_mesh": [4, 4, 2], "energy_eV": -619147.8123696344, "stress_GPa": [[2.4393, -0.0068, 0.0672], [-0.0068, 2.079, 0.501], [0.0672, 0.501, 0.1838]], "total_site_moment_bohr_magnetons": 0.0, "start_made_by": "relaxation in the learned potential PET-OMat", "start_angstrom": {"symbols": ["Pd", "Pd", "Pd", "Pd", "Pd", "Pd", "Pd", "Pd", "Pd", "Pd", "Pd", "Pd", "Pd", "Pd", "Pd", "Pd", "Pd", "Pd", "Pd", "Pd", "Pd", "Pd", "Pd", "Pd", "Pd", "Pd", "Pd", "Pd", "Pd", "Pd", "Pd", "Pd", "Pd", "Pd", "Pd", "Pd", "Pd", "Pd", "Pd", "Pd", "Pd", "Pd", "Pd", "Pd", "Pd", "Pd", "Pd", "Pd", "Pd", "Pd", "Pd", "Pd", "Pd", "Pd", "Pd", "Pd", "Pd", "Pd", "Pd", "Pd", "Pd", "Pd", "Pd", "Pd", "Pd", "Pd", "Pd", "Os", "Pd", "Pd", "Pd", "Pd", "Pd", "Pd", "Pd", "Pd", "Pd", "Pd", "Pd", "Pd", "Pd", "Pd", "Pd", "Pd", "Pd", "Pd", "Pd", "Pd"], "cell": [[7.8162, 0.0, 0.0], [0.0, 8.738777, 0.0], [-1.921483, 1.092347, 19.982565]], "positions": [[0.003359, 1.303386, 15.376753], [2.00939, 2.646306, 16.685658], [0.006529, 4.34771, 17.259454], [0.00734, 1.743004, 18.22792], [1.98296, 3.511767, 19.171127], [5.877329, 0.866705, 19.951969], [1.932506, 1.527487, 0.871661], [3.884141, 3.331882, 1.802347], [3.885514, 0.672707, 2.706959], [1.933909, 2.399029, 3.376277], [1.940331, 8.64647, 4.558983], [1.965517, 3.00584, 14.235424], [3.907322, 4.709017, 13.617031], [-0.002102, 2.04837, 12.644902], [1.947354, 3.815423, 11.726536], [1.944196, 1.165217, 10.912629], [-0.004574, 2.909183, 10.00569], [1.948818, 4.648612, 9.106843], [1.947955, 1.999015, 8.298995], [3.900503, 3.78939, 7.372582], [-0.009115, 1.105012, 6.358805], [1.944076, 2.817867, 5.808431], [1.905828, 5.569709, 15.473661], [3.914237, 7.091617, 16.67431], [1.793413, 8.674573, 17.062497], [1.953369, 6.084697, 18.238507], [3.918067, 7.868674, 19.151099], [0.010549, 5.238057, 20.022424], [3.881093, 5.901495, 0.880602], [5.840929, 7.698968, 1.767167], [5.842283, 5.05126, 2.733585], [3.885514, 6.78853, 3.376031], [3.894987, 4.28575, 4.565298], [3.906012, 7.325298, 14.225728], [5.855689, 9.073733, 13.613864], [1.919882, 6.405508, 12.687211], [3.904962, 8.173837, 11.740606], [3.904122, 5.544008, 10.921782], [1.940316, 7.277387, 10.031626], [3.902641, 9.011965, 9.119419], [3.901841, 6.373113, 8.309575], [5.854806, 8.156481, 7.379013], [1.9443, 5.477003, 6.359972], [3.898565, 7.18575, 5.815151], [3.910718, 1.103982, 15.434955], [5.820119, 2.646101, 16.685042], [3.915249, 4.401228, 17.247243], [3.916947, 1.632701, 18.218496], [5.852897, 3.51202, 19.171403], [1.959426, 0.866593, 19.950448], [5.840548, 1.526286, 0.865721], [-0.017793, 3.331502, 1.802471], [-0.016529, 0.672368, 2.708361], [5.841725, 2.400193, 3.369791], [5.845928, 8.646314, 4.553437], [5.84761, 3.005234, 14.235084], [-0.001396, 4.709521, 13.620164], [3.90565, 2.039644, 12.65158], [5.862445, 3.815168, 11.726541], [5.864329, 1.165571, 10.912637], [3.903343, 2.909872, 10.012569], [5.855688, 4.648562, 9.107813], [5.855242, 1.99955, 8.298114], [-0.009117, 3.7877, 7.37002], [3.897404, 1.104139, 6.364094], [5.850419, 2.813667, 5.805075], [5.918061, 5.570768, 15.475], [0.007343, 6.825314, 16.766557], [6.036319, 8.673639, 17.062176], [5.879375, 6.085152, 18.238611], [0.009129, 7.871371, 19.089249], [3.91858, 5.259648, 19.999047], [-0.016494, 5.900893, 0.880271], [1.933414, 7.688546, 1.747157], [1.934831, 5.051742, 2.744336], [-0.018101, 6.78764, 3.373495], [-0.016962, 4.284513, 4.564438], [-0.001332, 7.424971, 14.414306], [1.95795, 9.073969, 13.614006], [5.891566, 6.405302, 12.687772], [-0.00339, 8.168323, 11.795703], [-0.003955, 5.538829, 10.909471], [5.866254, 7.277465, 10.032016], [-0.00597, 9.012281, 9.118256], [-0.006825, 6.370643, 8.300018], [1.944698, 8.155237, 7.379737], [5.852269, 5.475182, 6.360302], [-0.011944, 7.186682, 5.810378]]}, "relaxed_by_dft_angstrom": {"symbols": ["Pd", "Pd", "Pd", "Pd", "Pd", "Pd", "Pd", "Pd", "Pd", "Pd", "Pd", "Pd", "Pd", "Pd", "Pd", "Pd", "Pd", "Pd", "Pd", "Pd", "Pd", "Pd", "Pd", "Pd", "Pd", "Pd", "Pd", "Pd", "Pd", "Pd", "Pd", "Pd", "Pd", "Pd", "Pd", "Pd", "Pd", "Pd", "Pd", "Pd", "Pd", "Pd", "Pd", "Pd", "Pd", "Pd", "Pd", "Pd", "Pd", "Pd", "Pd", "Pd", "Pd", "Pd", "Pd", "Pd", "Pd", "Pd", "Pd", "Pd", "Pd", "Pd", "Pd", "Pd", "Pd", "Pd", "Pd", "Os", "Pd", "Pd", "Pd", "Pd", "Pd", "Pd", "Pd", "Pd", "Pd", "Pd", "Pd", "Pd", "Pd", "Pd", "Pd", "Pd", "Pd", "Pd", "Pd", "Pd"], "cell": [[7.8162, 0.0, 0.0], [0.0, 8.738777, 0.0], [-1.921483, 1.092347, 19.982565]], "positions": [[0.002487, 1.331636, 15.362063], [2.006468, 2.632572, 16.689589], [0.007378, 4.340003, 17.264192], [0.007909, 1.735298, 18.230171], [1.989223, 3.506963, 19.173002], [5.872434, 0.857724, 19.947967], [1.93204, 1.523059, 0.864261], [3.889015, 3.325458, 1.808123], [3.885675, 0.662111, 2.70858], [1.933043, 2.386912, 3.373864], [1.941581, 8.646255, 4.558134], [1.971263, 3.022661, 14.232187], [3.907063, 4.724499, 13.626671], [-0.002665, 2.05491, 12.646727], [1.949032, 3.816553, 11.721317], [1.942358, 1.161534, 10.916556], [-0.005247, 2.911932, 10.00729], [1.946437, 4.66034, 9.101701], [1.944994, 2.008494, 8.303802], [3.899688, 3.798023, 7.377466], [-0.009001, 1.110838, 6.344546], [1.945994, 2.825522, 5.810759], [1.90063, 5.574966, 15.469238], [3.915334, 7.08276, 16.679073], [1.774195, 8.660715, 17.015964], [1.952957, 6.078992, 18.236382], [3.917361, 7.856016, 19.154044], [0.010368, 5.230297, 20.032462], [3.881373, 5.896692, 0.882623], [5.840499, 7.692011, 1.773993], [5.842429, 5.044891, 2.748227], [3.878714, 6.778146, 3.380228], [3.895727, 4.27849, 4.564717], [3.905508, 7.338871, 14.227058], [5.855471, 9.080853, 13.622184], [1.919537, 6.409114, 12.69288], [3.904366, 8.173561, 11.739287], [3.904111, 5.539939, 10.923592], [1.937852, 7.278807, 10.038827], [3.902599, 9.023819, 9.118967], [3.902202, 6.384206, 8.316112], [5.856522, 8.163665, 7.386862], [1.945468, 5.483077, 6.343939], [3.898892, 7.199441, 5.822397], [3.911609, 1.126643, 15.424729], [5.823317, 2.633161, 16.69043], [3.914483, 4.38902, 17.240707], [3.915743, 1.612382, 18.211814], [5.845292, 3.506538, 19.173542], [1.962981, 0.857607, 19.946946], [5.839832, 1.516087, 0.865056], [-0.022793, 3.325429, 1.806942], [-0.01649, 0.661318, 2.709754], [5.841699, 2.385538, 3.374275], [5.847025, 8.640865, 4.551979], [5.841684, 3.021699, 14.232624], [-0.001034, 4.713925, 13.623112], [3.905787, 2.04609, 12.646144], [5.859883, 3.816479, 11.721425], [5.865515, 1.161248, 10.916793], [3.903186, 2.913083, 10.009307], [5.857655, 4.660191, 9.101474], [5.858437, 2.008899, 8.303357], [-0.007856, 3.797052, 7.372817], [3.898768, 1.111104, 6.356834], [5.85175, 2.824561, 5.811575], [5.922508, 5.573113, 15.470955], [0.005826, 6.80672, 16.76998], [6.054021, 8.660994, 17.020171], [5.87834, 6.077773, 18.237401], [0.009184, 7.864194, 19.077421], [3.917304, 5.255035, 20.007755], [-0.017119, 5.896067, 0.881108], [1.933767, 7.686618, 1.740181], [1.935663, 5.042708, 2.747901], [-0.011112, 6.776471, 3.374767], [-0.014806, 4.276907, 4.561889], [-0.000394, 7.4395, 14.431618], [1.95846, 9.082056, 13.621961], [5.891899, 6.408664, 12.694476], [-0.003356, 8.165761, 11.807422], [-0.004383, 5.534891, 10.91544], [5.868251, 7.278885, 10.039485], [-0.006387, 9.020503, 9.119029], [-0.007038, 6.380636, 8.304738], [1.943504, 8.162849, 7.388264], [5.852128, 5.483127, 6.343941], [-0.009683, 7.19782, 5.8139]]}}, {"cell": "Σ5(210) tilt boundary with one Os", "site": "interstitial, 9 neighbours at 2.41–2.64 Å and the next at 3.23", "energy_from_the_grain_eV": -0.24, "k_mesh": [4, 4, 2], "energy_eV": -626133.149846159, "stress_GPa": [[0.4566, -0.0049, 0.0626], [-0.0049, 0.5469, -0.0252], [0.0626, -0.0252, -2.8115]], "total_site_moment_bohr_magnetons": 0.0, "start_made_by": "relaxation in the learned potential PET-OMat", "start_angstrom": {"symbols": ["Pd", "Pd", "Pd", "Pd", "Pd", "Pd", "Pd", "Pd", "Pd", "Pd", "Pd", "Pd", "Pd", "Pd", "Pd", "Pd", "Pd", "Pd", "Pd", "Pd", "Pd", "Pd", "Pd", "Pd", "Pd", "Pd", "Pd", "Pd", "Pd", "Pd", "Pd", "Pd", "Pd", "Pd", "Pd", "Pd", "Pd", "Pd", "Pd", "Pd", "Pd", "Pd", "Pd", "Pd", "Pd", "Pd", "Pd", "Pd", "Pd", "Pd", "Pd", "Pd", "Pd", "Pd", "Pd", "Pd", "Pd", "Pd", "Pd", "Pd", "Pd", "Pd", "Pd", "Pd", "Pd", "Pd", "Pd", "Pd", "Pd", "Pd", "Pd", "Pd", "Pd", "Pd", "Pd", "Pd", "Pd", "Pd", "Pd", "Pd", "Pd", "Pd", "Pd", "Pd", "Pd", "Pd", "Pd", "Pd", "Os"], "cell": [[7.8162, 0.0, 0.0], [0.0, 8.738777, 0.0], [-1.921483, 1.092347, 19.982565]], "positions": [[0.010041, 1.043876, 15.429547], [1.845952, 2.798483, 16.714646], [0.013268, 4.599892, 17.352827], [0.014076, 1.865367, 18.326371], [1.931187, 3.699518, 19.237097], [5.857226, 1.062931, 20.037268], [1.939208, 1.712702, 0.923604], [3.887553, 3.544164, 1.843904], [3.898784, 0.876067, 2.758462], [1.940254, 2.587344, 3.385173], [1.94351, 8.740704, 4.571571], [1.902687, 2.744786, 14.164971], [3.91305, 4.558339, 13.297964], [0.006784, 1.818477, 12.585518], [1.925646, 3.624785, 11.642889], [1.972002, 0.988322, 10.864378], [0.002746, 2.745412, 9.959062], [1.954073, 4.520611, 9.057627], [1.961537, 1.886575, 8.282976], [3.910903, 3.693107, 7.360997], [-0.001877, 1.04021, 6.371888], [1.951825, 2.754352, 5.823313], [2.046734, 5.397479, 15.4431], [3.922171, 7.182077, 16.683465], [1.959953, 8.904348, 17.315], [1.937455, 6.299473, 18.301593], [3.924745, 8.063314, 19.174562], [0.016592, 5.453465, 20.079613], [3.890851, 6.102746, 0.910149], [5.848722, 7.897248, 1.81103], [5.849815, 5.254718, 2.829569], [3.888876, 6.973354, 3.361979], [3.894518, 4.356073, 4.593652], [3.915174, 7.134449, 14.192973], [5.883341, 8.839613, 13.569245], [1.93098, 6.231566, 12.580447], [3.913366, 7.986658, 11.69432], [3.911807, 5.38735, 10.795645], [1.956682, 7.133504, 9.958777], [3.911679, 8.880363, 9.080111], [3.910377, 6.269015, 8.235309], [5.861482, 8.071199, 7.348515], [1.954789, 5.413597, 6.356674], [3.906647, 7.139662, 5.790129], [3.917959, 0.96085, 15.426626], [5.994819, 2.800798, 16.714503], [3.923038, 4.628724, 17.621397], [3.922127, 1.895959, 18.242524], [5.917133, 3.699878, 19.237502], [1.992365, 1.062705, 20.037997], [5.846696, 1.731031, 0.883376], [-0.008024, 3.543916, 1.844617], [-0.016869, 0.877058, 2.756656], [5.847911, 2.588566, 3.366831], [5.858037, 8.739966, 4.572936], [5.929051, 2.742558, 14.164315], [0.007316, 4.512947, 13.555747], [3.914351, 1.81653, 12.607749], [5.900448, 3.625407, 11.643836], [5.853935, 0.989141, 10.863082], [3.912871, 2.758384, 9.984943], [5.867351, 4.521868, 9.057468], [5.85899, 1.887886, 8.277064], [-0.002277, 3.69621, 7.355901], [3.907215, 1.041839, 6.366814], [5.861304, 2.753245, 5.808806], [5.790109, 5.396255, 15.442987], [0.015064, 7.192073, 16.667597], [5.883377, 8.90516, 17.313336], [5.908702, 6.300714, 18.302035], [0.015465, 8.064405, 19.188132], [3.925868, 5.469317, 20.126097], [-0.012828, 6.103631, 0.91408], [1.938195, 7.898853, 1.802203], [1.940535, 5.250809, 2.798564], [-0.009057, 6.975401, 3.371644], [-0.000709, 4.359403, 4.594145], [0.00597, 7.116283, 14.201666], [1.947137, 8.840096, 13.570778], [5.896279, 6.23028, 12.580754], [0.004969, 8.000015, 11.686151], [0.004419, 5.378435, 10.837979], [5.866898, 7.133452, 9.959333], [0.002056, 8.882907, 9.081079], [0.001546, 6.264617, 8.258319], [1.95524, 8.072595, 7.348631], [5.858381, 5.411826, 6.34872], [-0.001614, 7.131977, 5.805738], [3.918086, 3.508489, 15.482221]]}, "relaxed_by_dft_angstrom": {"symbols": ["Pd", "Pd", "Pd", "Pd", "Pd", "Pd", "Pd", "Pd", "Pd", "Pd", "Pd", "Pd", "Pd", "Pd", "Pd", "Pd", "Pd", "Pd", "Pd", "Pd", "Pd", "Pd", "Pd", "Pd", "Pd", "Pd", "Pd", "Pd", "Pd", "Pd", "Pd", "Pd", "Pd", "Pd", "Pd", "Pd", "Pd", "Pd", "Pd", "Pd", "Pd", "Pd", "Pd", "Pd", "Pd", "Pd", "Pd", "Pd", "Pd", "Pd", "Pd", "Pd", "Pd", "Pd", "Pd", "Pd", "Pd", "Pd", "Pd", "Pd", "Pd", "Pd", "Pd", "Pd", "Pd", "Pd", "Pd", "Pd", "Pd", "Pd", "Pd", "Pd", "Pd", "Pd", "Pd", "Pd", "Pd", "Pd", "Pd", "Pd", "Pd", "Pd", "Pd", "Pd", "Pd", "Pd", "Pd", "Pd", "Os"], "cell": [[7.8162, 0.0, 0.0], [0.0, 8.738777, 0.0], [-1.921483, 1.092347, 19.982565]], "positions": [[0.010232, 1.055271, 15.433662], [1.864966, 2.810939, 16.716548], [0.013304, 4.597655, 17.364799], [0.013425, 1.869998, 18.304969], [1.928104, 3.702094, 19.243809], [5.863523, 1.060502, 20.037391], [1.938309, 1.70592, 0.918682], [3.889243, 3.541456, 1.84707], [3.897801, 0.87058, 2.76456], [1.94064, 2.579902, 3.381933], [1.945708, 8.738586, 4.569329], [1.915492, 2.751117, 14.159491], [3.913402, 4.558381, 13.284581], [0.006394, 1.814167, 12.599676], [1.920143, 3.619846, 11.63296], [1.967351, 0.97853, 10.868355], [0.002405, 2.736501, 9.961876], [1.954387, 4.524602, 9.051842], [1.961047, 1.891833, 8.28504], [3.911278, 3.697147, 7.36347], [-0.000588, 1.039998, 6.362323], [1.953638, 2.756053, 5.825224], [2.049955, 5.404902, 15.441302], [3.922347, 7.191461, 16.682412], [1.95969, 8.903505, 17.315186], [1.935588, 6.300275, 18.303496], [3.92417, 8.059592, 19.176562], [0.01641, 5.45612, 20.089899], [3.887124, 6.098992, 0.911691], [5.850017, 7.89527, 1.806551], [5.850005, 5.249726, 2.840029], [3.894798, 6.971494, 3.360755], [3.896392, 4.353243, 4.594349], [3.913799, 7.138031, 14.187558], [5.885617, 8.834082, 13.579444], [1.927121, 6.22723, 12.576466], [3.912592, 7.97846, 11.691428], [3.911375, 5.381944, 10.795292], [1.954028, 7.130689, 9.959388], [3.911176, 8.884951, 9.078607], [3.910572, 6.273253, 8.239964], [5.858822, 8.075852, 7.351149], [1.953329, 5.413569, 6.34511], [3.907648, 7.133819, 5.794524], [3.917028, 0.994851, 15.425909], [5.976474, 2.813106, 16.714616], [3.923547, 4.63338, 17.627765], [3.923026, 1.889403, 18.255434], [5.920314, 3.702233, 19.243615], [1.985187, 1.060493, 20.038013], [5.846822, 1.72712, 0.884003], [-0.00896, 3.54134, 1.847768], [-0.014724, 0.870647, 2.765233], [5.848539, 2.580184, 3.365055], [5.857609, 8.738651, 4.570642], [5.915596, 2.749189, 14.157898], [0.006387, 4.509084, 13.544648], [3.913621, 1.80735, 12.598608], [5.904608, 3.620381, 11.633365], [5.857166, 0.978949, 10.868356], [3.912198, 2.754168, 9.985938], [5.866209, 4.525365, 9.052177], [5.859503, 1.892668, 8.28019], [-0.002046, 3.69868, 7.358014], [3.9072, 1.039419, 6.35552], [5.862059, 2.754352, 5.812736], [5.785992, 5.406284, 15.44093], [0.014784, 7.189088, 16.667557], [5.88375, 8.904015, 17.312502], [5.9108, 6.301894, 18.3049], [0.015728, 8.071456, 19.184737], [3.925641, 5.469075, 20.129161], [-0.009607, 6.099656, 0.915009], [1.937822, 7.892466, 1.80591], [1.942203, 5.247998, 2.818063], [-0.013528, 6.969942, 3.371272], [-0.000887, 4.356544, 4.594135], [0.005376, 7.108597, 14.201005], [1.943158, 8.834404, 13.579338], [5.899036, 6.226888, 12.576767], [0.00416, 7.99798, 11.685281], [0.003707, 5.371476, 10.829299], [5.86808, 7.130566, 9.959845], [0.001853, 8.885913, 9.076017], [0.001232, 6.270795, 8.256954], [1.958547, 8.076336, 7.351568], [5.860966, 5.411769, 6.337604], [-0.000249, 7.136284, 5.810423], [3.918322, 3.54178, 15.478257]]}}, {"cell": "clean Σ9(221) tilt boundary", "k_mesh": [4, 4, 2], "energy_eV": -670623.1949823946, "stress_GPa": [[1.4037, -0.0, 0.0], [-0.0, 0.1951, 0.0384], [0.0, 0.0384, -0.5038]], "total_site_moment_bohr_magnetons": 0.0, "start_made_by": "relaxation in the learned potential PET-OMat", "start_angstrom": {"symbols": ["Pd", "Pd", "Pd", "Pd", "Pd", "Pd", "Pd", "Pd", "Pd", "Pd", "Pd", "Pd", "Pd", "Pd", "Pd", "Pd", "Pd", "Pd", "Pd", "Pd", "Pd", "Pd", "Pd", "Pd", "Pd", "Pd", "Pd", "Pd", "Pd", "Pd", "Pd", "Pd", "Pd", "Pd", "Pd", "Pd", "Pd", "Pd", "Pd", "Pd", "Pd", "Pd", "Pd", "Pd", "Pd", "Pd", "Pd", "Pd", "Pd", "Pd", "Pd", "Pd", "Pd", "Pd", "Pd", "Pd", "Pd", "Pd", "Pd", "Pd", "Pd", "Pd", "Pd", "Pd", "Pd", "Pd", "Pd", "Pd", "Pd", "Pd", "Pd", "Pd", "Pd", "Pd", "Pd", "Pd", "Pd", "Pd", "Pd", "Pd", "Pd", "Pd", "Pd", "Pd", "Pd", "Pd", "Pd", "Pd", "Pd", "Pd", "Pd", "Pd", "Pd", "Pd", "Pd", "Pd"], "cell": [[8.290332, -0.0, -0.0], [0.0, 8.290332, -0.0], [-0.0, -0.829033, 21.45435]], "positions": [[0.69527, 4.89909, 16.166344], [2.076992, 0.810396, 17.327598], [0.69527, 3.049759, 17.936848], [2.076992, 5.432188, 18.452861], [0.69527, -0.615009, 19.150473], [2.076992, 1.679706, 19.903802], [0.69527, 4.024888, 20.475578], [2.076992, 6.334565, 21.094363], [0.69527, 1.134048, 0.386601], [2.076992, 3.443725, 1.005386], [0.69527, 5.788907, 1.577162], [2.076992, 8.083622, 2.330491], [0.69527, 2.036425, 3.028103], [2.076992, 4.418855, 3.544117], [0.69527, 6.658217, 4.153366], [2.076992, 2.569524, 5.31462], [2.076992, 7.167087, 15.620691], [0.69527, 1.235042, 15.027738], [2.076992, 3.478372, 14.340976], [0.69527, 5.801239, 13.632337], [2.076992, -0.168265, 13.031997], [0.69527, 2.124905, 12.386437], [2.076992, 4.421318, 11.703993], [0.69527, 6.730437, 11.05559], [2.076992, 0.738176, 10.425375], [0.69527, 3.047296, 9.776971], [2.076992, 5.343708, 9.094527], [0.69527, 7.636878, 8.448967], [2.076992, 1.667375, 7.848627], [0.69527, 3.990242, 7.139988], [2.076992, 6.233572, 6.453226], [0.69527, 0.301526, 5.860273], [3.458714, 4.89909, 16.166344], [4.840436, 0.810396, 17.327598], [3.458714, 3.049759, 17.936848], [4.840436, 5.432188, 18.452861], [3.458714, -0.615009, 19.150473], [4.840436, 1.679706, 19.903802], [3.458714, 4.024888, 20.475578], [4.840436, 6.334565, 21.094363], [3.458714, 1.134048, 0.386601], [4.840436, 3.443725, 1.005386], [3.458714, 5.788907, 1.577162], [4.840436, 8.083622, 2.330491], [3.458714, 2.036425, 3.028103], [4.840436, 4.418855, 3.544117], [3.458714, 6.658217, 4.153366], [4.840436, 2.569524, 5.31462], [4.840436, 7.167087, 15.620691], [3.458714, 1.235042, 15.027738], [4.840436, 3.478372, 14.340976], [3.458714, 5.801239, 13.632337], [4.840436, -0.168265, 13.031997], [3.458714, 2.124905, 12.386437], [4.840436, 4.421318, 11.703993], [3.458714, 6.730437, 11.05559], [4.840436, 0.738176, 10.425375], [3.458714, 3.047296, 9.776971], [4.840436, 5.343708, 9.094527], [3.458714, 7.636878, 8.448967], [4.840436, 1.667375, 7.848627], [3.458714, 3.990242, 7.139988], [4.840436, 6.233572, 6.453226], [3.458714, 0.301526, 5.860273], [6.222158, 4.89909, 16.166344], [7.60388, 0.810396, 17.327598], [6.222158, 3.049759, 17.936848], [7.60388, 5.432188, 18.452861], [6.222158, -0.615009, 19.150473], [7.60388, 1.679706, 19.903802], [6.222158, 4.024888, 20.475578], [7.60388, 6.334565, 21.094363], [6.222158, 1.134048, 0.386601], [7.60388, 3.443725, 1.005386], [6.222158, 5.788907, 1.577162], [7.60388, 8.083622, 2.330491], [6.222158, 2.036425, 3.028103], [7.60388, 4.418855, 3.544117], [6.222158, 6.658217, 4.153366], [7.60388, 2.569524, 5.31462], [7.60388, 7.167087, 15.620691], [6.222158, 1.235042, 15.027738], [7.60388, 3.478372, 14.340976], [6.222158, 5.801239, 13.632337], [7.60388, -0.168265, 13.031997], [6.222158, 2.124905, 12.386437], [7.60388, 4.421318, 11.703993], [6.222158, 6.730437, 11.05559], [7.60388, 0.738176, 10.425375], [6.222158, 3.047296, 9.776971], [7.60388, 5.343708, 9.094527], [6.222158, 7.636878, 8.448967], [7.60388, 1.667375, 7.848627], [6.222158, 3.990242, 7.139988], [7.60388, 6.233572, 6.453226], [6.222158, 0.301526, 5.860273]]}, "relaxed_by_dft_angstrom": {"symbols": ["Pd", "Pd", "Pd", "Pd", "Pd", "Pd", "Pd", "Pd", "Pd", "Pd", "Pd", "Pd", "Pd", "Pd", "Pd", "Pd", "Pd", "Pd", "Pd", "Pd", "Pd", "Pd", "Pd", "Pd", "Pd", "Pd", "Pd", "Pd", "Pd", "Pd", "Pd", "Pd", "Pd", "Pd", "Pd", "Pd", "Pd", "Pd", "Pd", "Pd", "Pd", "Pd", "Pd", "Pd", "Pd", "Pd", "Pd", "Pd", "Pd", "Pd", "Pd", "Pd", "Pd", "Pd", "Pd", "Pd", "Pd", "Pd", "Pd", "Pd", "Pd", "Pd", "Pd", "Pd", "Pd", "Pd", "Pd", "Pd", "Pd", "Pd", "Pd", "Pd", "Pd", "Pd", "Pd", "Pd", "Pd", "Pd", "Pd", "Pd", "Pd", "Pd", "Pd", "Pd", "Pd", "Pd", "Pd", "Pd", "Pd", "Pd", "Pd", "Pd", "Pd", "Pd", "Pd", "Pd"], "cell": [[8.290332, 0.0, 0.0], [0.0, 8.290332, 0.0], [0.0, -0.829033, 21.45435]], "positions": [[0.69527, 4.89909, 16.166344], [2.076992, 0.810396, 17.327598], [0.69527, 3.049759, 17.936848], [2.076992, 5.432188, 18.452861], [0.69527, -0.615009, 19.150473], [2.076992, 1.679706, 19.903802], [0.69527, 4.024888, 20.475578], [2.076992, 6.334565, 21.094363], [0.69527, 1.134048, 0.386601], [2.076992, 3.443725, 1.005386], [0.69527, 5.788907, 1.577162], [2.076992, 8.083622, 2.330491], [0.69527, 2.036425, 3.028103], [2.076992, 4.418855, 3.544117], [0.69527, 6.658217, 4.153366], [2.076992, 2.569524, 5.31462], [2.076992, 7.167087, 15.620691], [0.69527, 1.235042, 15.027738], [2.076992, 3.478372, 14.340976], [0.69527, 5.801239, 13.632337], [2.076992, -0.168265, 13.031997], [0.69527, 2.124905, 12.386437], [2.076992, 4.421318, 11.703993], [0.69527, 6.730437, 11.05559], [2.076992, 0.738176, 10.425375], [0.69527, 3.047296, 9.776971], [2.076992, 5.343708, 9.094527], [0.69527, 7.636878, 8.448967], [2.076992, 1.667375, 7.848627], [0.69527, 3.990242, 7.139988], [2.076992, 6.233572, 6.453226], [0.69527, 0.301526, 5.860273], [3.458714, 4.89909, 16.166344], [4.840436, 0.810396, 17.327598], [3.458714, 3.049759, 17.936848], [4.840436, 5.432188, 18.452861], [3.458714, -0.615009, 19.150473], [4.840436, 1.679706, 19.903802], [3.458714, 4.024888, 20.475578], [4.840436, 6.334565, 21.094363], [3.458714, 1.134048, 0.386601], [4.840436, 3.443725, 1.005386], [3.458714, 5.788907, 1.577162], [4.840436, 8.083622, 2.330491], [3.458714, 2.036425, 3.028103], [4.840436, 4.418855, 3.544117], [3.458714, 6.658217, 4.153366], [4.840436, 2.569524, 5.31462], [4.840436, 7.167087, 15.620691], [3.458714, 1.235042, 15.027738], [4.840436, 3.478372, 14.340976], [3.458714, 5.801239, 13.632337], [4.840436, -0.168265, 13.031997], [3.458714, 2.124905, 12.386437], [4.840436, 4.421318, 11.703993], [3.458714, 6.730437, 11.05559], [4.840436, 0.738176, 10.425375], [3.458714, 3.047296, 9.776971], [4.840436, 5.343708, 9.094527], [3.458714, 7.636878, 8.448967], [4.840436, 1.667375, 7.848627], [3.458714, 3.990242, 7.139988], [4.840436, 6.233572, 6.453226], [3.458714, 0.301526, 5.860273], [6.222158, 4.89909, 16.166344], [7.60388, 0.810396, 17.327598], [6.222158, 3.049759, 17.936848], [7.60388, 5.432188, 18.452861], [6.222158, -0.615009, 19.150473], [7.60388, 1.679706, 19.903802], [6.222158, 4.024888, 20.475578], [7.60388, 6.334565, 21.094363], [6.222158, 1.134048, 0.386601], [7.60388, 3.443725, 1.005386], [6.222158, 5.788907, 1.577162], [7.60388, 8.083622, 2.330491], [6.222158, 2.036425, 3.028103], [7.60388, 4.418855, 3.544117], [6.222158, 6.658217, 4.153366], [7.60388, 2.569524, 5.31462], [7.60388, 7.167087, 15.620691], [6.222158, 1.235042, 15.027738], [7.60388, 3.478372, 14.340976], [6.222158, 5.801239, 13.632337], [7.60388, -0.168265, 13.031997], [6.222158, 2.124905, 12.386437], [7.60388, 4.421318, 11.703993], [6.222158, 6.730437, 11.05559], [7.60388, 0.738176, 10.425375], [6.222158, 3.047296, 9.776971], [7.60388, 5.343708, 9.094527], [6.222158, 7.636878, 8.448967], [7.60388, 1.667375, 7.848627], [6.222158, 3.990242, 7.139988], [7.60388, 6.233572, 6.453226], [6.222158, 0.301526, 5.860273]]}}, {"cell": "Σ9(221) tilt boundary with one Os", "site": "in place of one Pd, 0.1 Å from site 1, with like sites only 2.76 Å apart, 10 neighbours at 2.48–2.76 Å and the next at 3.82", "energy_from_the_grain_eV": -0.176, "k_mesh": [4, 4, 2], "energy_eV": -675034.6039293617, "stress_GPa": [[1.4568, -0.0, 0.0], [-0.0, 0.4061, -0.0039], [0.0, -0.0039, -0.0217]], "total_site_moment_bohr_magnetons": 0.0, "start_made_by": "relaxation in the learned potential PET-OMat", "start_angstrom": {"symbols": ["Os", "Pd", "Pd", "Pd", "Pd", "Pd", "Pd", "Pd", "Pd", "Pd", "Pd", "Pd", "Pd", "Pd", "Pd", "Pd", "Pd", "Pd", "Pd", "Pd", "Pd", "Pd", "Pd", "Pd", "Pd", "Pd", "Pd", "Pd", "Pd", "Pd", "Pd", "Pd", "Pd", "Pd", "Pd", "Pd", "Pd", "Pd", "Pd", "Pd", "Pd", "Pd", "Pd", "Pd", "Pd", "Pd", "Pd", "Pd", "Pd", "Pd", "Pd", "Pd", "Pd", "Pd", "Pd", "Pd", "Pd", "Pd", "Pd", "Pd", "Pd", "Pd", "Pd", "Pd", "Pd", "Pd", "Pd", "Pd", "Pd", "Pd", "Pd", "Pd", "Pd", "Pd", "Pd", "Pd", "Pd", "Pd", "Pd", "Pd", "Pd", "Pd", "Pd", "Pd", "Pd", "Pd", "Pd", "Pd", "Pd", "Pd", "Pd", "Pd", "Pd", "Pd", "Pd", "Pd"], "cell": [[8.290332, 0.0, 0.0], [0.0, 8.290332, 0.0], [0.0, -0.829033, 21.45435]], "positions": [[0.696214, 4.979385, 16.14269], [2.086128, 0.820639, 17.341915], [0.696214, 3.097966, 17.767955], [2.053979, 5.485971, 18.364028], [0.696214, -0.578083, 19.169343], [2.067034, 1.719959, 19.893895], [0.696214, 4.049553, 20.413437], [2.074852, 6.344214, 21.076986], [0.696214, 1.150772, 0.384493], [2.076844, 3.468109, 0.987987], [0.696214, 5.802806, 1.560751], [2.076291, 8.094073, 2.330951], [0.696214, 2.052624, 3.020435], [2.077689, 4.427992, 3.534106], [0.696214, 6.663403, 4.154339], [2.076273, 2.579692, 5.316785], [2.061737, 7.11431, 15.690505], [0.696214, 1.184529, 15.045959], [2.045821, 3.462036, 14.427231], [0.696214, 5.771875, 13.689782], [2.079547, -0.190773, 13.055621], [0.696214, 2.105943, 12.418255], [2.077352, 4.404642, 11.736229], [0.696214, 6.712762, 11.090705], [2.076868, 0.727747, 10.441182], [0.696214, 3.04062, 9.801601], [2.075591, 5.340079, 9.112676], [0.696214, 7.635588, 8.457234], [2.076903, 1.668018, 7.858331], [0.696214, 3.991445, 7.154574], [2.077079, 6.236739, 6.460533], [0.696214, 0.306956, 5.863516], [3.436545, 4.869138, 16.162715], [4.84138, 0.814647, 17.336717], [3.46438, 3.055519, 17.952506], [4.84138, 5.465965, 18.427569], [3.459369, -0.592623, 19.164438], [4.84138, 1.704222, 19.918803], [3.457404, 4.062613, 20.454733], [4.84138, 6.356885, 21.097461], [3.455983, 1.150308, 0.391665], [4.84138, 3.46481, 1.006151], [3.459175, 5.806672, 1.571407], [4.84138, 8.097139, 2.338004], [3.458314, 2.050876, 3.027405], [4.84138, 4.430933, 3.543788], [3.457755, 6.666272, 4.156791], [4.84138, 2.577291, 5.317405], [4.84138, 7.141795, 15.644286], [3.457657, 1.19981, 15.036535], [4.84138, 3.469846, 14.343717], [3.462334, 5.79385, 13.640156], [4.84138, -0.174055, 13.038193], [3.451894, 2.121837, 12.412103], [4.84138, 4.41288, 11.711189], [3.460377, 6.722047, 11.065044], [4.84138, 0.730708, 10.429291], [3.458504, 3.039883, 9.791412], [4.84138, 5.339066, 9.102051], [3.45845, 7.633401, 8.454964], [4.84138, 1.66768, 7.85427], [3.458236, 3.991576, 7.150042], [4.84138, 6.235197, 6.456766], [3.458838, 0.307545, 5.866287], [6.246216, 4.869138, 16.162715], [7.596632, 0.820639, 17.341915], [6.21838, 3.055519, 17.952506], [7.628781, 5.485971, 18.364028], [6.223391, -0.592623, 19.164438], [7.615726, 1.719959, 19.893895], [6.225356, 4.062613, 20.454733], [7.607908, 6.344214, 21.076986], [6.226778, 1.150308, 0.391665], [7.605916, 3.468109, 0.987987], [6.223585, 5.806672, 1.571407], [7.60647, 8.094073, 2.330951], [6.224446, 2.050876, 3.027405], [7.605072, 4.427992, 3.534106], [6.225005, 6.666272, 4.156791], [7.606487, 2.579692, 5.316785], [7.621023, 7.11431, 15.690505], [6.225103, 1.19981, 15.036535], [7.636939, 3.462036, 14.427231], [6.220426, 5.79385, 13.640156], [7.603214, -0.190773, 13.055621], [6.230866, 2.121837, 12.412103], [7.605408, 4.404642, 11.736229], [6.222383, 6.722047, 11.065044], [7.605893, 0.727747, 10.441182], [6.224256, 3.039883, 9.791412], [7.607169, 5.340079, 9.112676], [6.22431, 7.633401, 8.454964], [7.605858, 1.668018, 7.858331], [6.224524, 3.991576, 7.150042], [7.605681, 6.236739, 6.460533], [6.223922, 0.307545, 5.866287]]}, "relaxed_by_dft_angstrom": {"symbols": ["Os", "Pd", "Pd", "Pd", "Pd", "Pd", "Pd", "Pd", "Pd", "Pd", "Pd", "Pd", "Pd", "Pd", "Pd", "Pd", "Pd", "Pd", "Pd", "Pd", "Pd", "Pd", "Pd", "Pd", "Pd", "Pd", "Pd", "Pd", "Pd", "Pd", "Pd", "Pd", "Pd", "Pd", "Pd", "Pd", "Pd", "Pd", "Pd", "Pd", "Pd", "Pd", "Pd", "Pd", "Pd", "Pd", "Pd", "Pd", "Pd", "Pd", "Pd", "Pd", "Pd", "Pd", "Pd", "Pd", "Pd", "Pd", "Pd", "Pd", "Pd", "Pd", "Pd", "Pd", "Pd", "Pd", "Pd", "Pd", "Pd", "Pd", "Pd", "Pd", "Pd", "Pd", "Pd", "Pd", "Pd", "Pd", "Pd", "Pd", "Pd", "Pd", "Pd", "Pd", "Pd", "Pd", "Pd", "Pd", "Pd", "Pd", "Pd", "Pd", "Pd", "Pd", "Pd", "Pd"], "cell": [[8.290332, 0.0, 0.0], [0.0, 8.290332, 0.0], [0.0, -0.829033, 21.45435]], "positions": [[0.696214, 4.977656, 16.150532], [2.085493, 0.794829, 17.345299], [0.696214, 3.088396, 17.758554], [2.055053, 5.465654, 18.366922], [0.696214, -0.590918, 19.175221], [2.066781, 1.719558, 19.886592], [0.696214, 4.046655, 20.413793], [2.075643, 6.340968, 21.083719], [0.696214, 1.154612, 0.377395], [2.076537, 3.472016, 0.98907], [0.696214, 5.805484, 1.560335], [2.077719, 8.105354, 2.323647], [0.696214, 2.064614, 3.022387], [2.076813, 4.439358, 3.540672], [0.696214, 6.685172, 4.146629], [2.076141, 2.579082, 5.317803], [2.060871, 7.105497, 15.675929], [0.696214, 1.177682, 15.046591], [2.044568, 3.464808, 14.438638], [0.696214, 5.764687, 13.688186], [2.079246, -0.190016, 13.050218], [0.696214, 2.113896, 12.425272], [2.078367, 4.404446, 11.738945], [0.696214, 6.70826, 11.083659], [2.077725, 0.732698, 10.453704], [0.696214, 3.039465, 9.79991], [2.076296, 5.336482, 9.106816], [0.696214, 7.632838, 8.46605], [2.076652, 1.666158, 7.865678], [0.696214, 3.989258, 7.156764], [2.076231, 6.237238, 6.451931], [0.696214, 0.308764, 5.87681], [3.450738, 4.883497, 16.163421], [4.84138, 0.789048, 17.345485], [3.463861, 3.038255, 17.934433], [4.84138, 5.448058, 18.436826], [3.459335, -0.605258, 19.174146], [4.84138, 1.704459, 19.919394], [3.456359, 4.059299, 20.447935], [4.84138, 6.354847, 21.106568], [3.45644, 1.157453, 0.387706], [4.84138, 3.472886, 1.009139], [3.459101, 5.80803, 1.571451], [4.84138, 8.107083, 2.335428], [3.458042, 2.064427, 3.029196], [4.84138, 4.442772, 3.552143], [3.456431, 6.686736, 4.150516], [4.84138, 2.57659, 5.3184], [4.84138, 7.152094, 15.618339], [3.453532, 1.199314, 15.046133], [4.84138, 3.468132, 14.345549], [3.464262, 5.795018, 13.628573], [4.84138, -0.169232, 13.028556], [3.450302, 2.128266, 12.422731], [4.84138, 4.413727, 11.710059], [3.459142, 6.719205, 11.052897], [4.84138, 0.739149, 10.440397], [3.458126, 3.041616, 9.789849], [4.84138, 5.335772, 9.093138], [3.459085, 7.632498, 8.458598], [4.84138, 1.666531, 7.861065], [3.45806, 3.989606, 7.14943], [4.84138, 6.234146, 6.446106], [3.459683, 0.310364, 5.877595], [6.232023, 4.883497, 16.163421], [7.597267, 0.794829, 17.345299], [6.218899, 3.038255, 17.934433], [7.627707, 5.465654, 18.366922], [6.223425, -0.605258, 19.174146], [7.615979, 1.719558, 19.886592], [6.226401, 4.059299, 20.447935], [7.607117, 6.340968, 21.083719], [6.22632, 1.157453, 0.387706], [7.606223, 3.472016, 0.98907], [6.223659, 5.80803, 1.571451], [7.605041, 8.105354, 2.323647], [6.224718, 2.064427, 3.029196], [7.605947, 4.439358, 3.540672], [6.22633, 6.686736, 4.150516], [7.60662, 2.579082, 5.317803], [7.621889, 7.105497, 15.675929], [6.229228, 1.199314, 15.046133], [7.638192, 3.464808, 14.438638], [6.218498, 5.795018, 13.628573], [7.603515, -0.190016, 13.050218], [6.232458, 2.128266, 12.422731], [7.604393, 4.404446, 11.738945], [6.223618, 6.719205, 11.052897], [7.605035, 0.732698, 10.453704], [6.224634, 3.041616, 9.789849], [7.606465, 5.336482, 9.106816], [6.223675, 7.632498, 8.458598], [7.606108, 1.666158, 7.865678], [6.2247, 3.989606, 7.14943], [7.606529, 6.237238, 6.451931], [6.223077, 0.310364, 5.877595]]}}, {"cell": "Σ9(221) tilt boundary with one Os", "site": "in place of one Pd, 0.0 Å from site 9, with like sites only 2.75 Å apart, 12 neighbours at 2.68–2.78 Å and the next at 3.86", "energy_from_the_grain_eV": 0.068, "k_mesh": [4, 4, 2], "energy_eV": -675034.3635344892, "stress_GPa": [[1.5575, -0.0, 0.0], [-0.0, 0.4311, 0.1008], [0.0, 0.1008, -0.3125]], "total_site_moment_bohr_magnetons": 0.0, "start_made_by": "relaxation in the learned potential PET-OMat", "start_angstrom": {"symbols": ["Pd", "Pd", "Pd", "Pd", "Pd", "Pd", "Pd", "Pd", "Pd", "Pd", "Pd", "Pd", "Pd", "Pd", "Pd", "Pd", "Pd", "Pd", "Pd", "Pd", "Pd", "Pd", "Pd", "Pd", "Pd", "Pd", "Pd", "Pd", "Pd", "Pd", "Pd", "Pd", "Pd", "Pd", "Pd", "Pd", "Pd", "Pd", "Pd", "Pd", "Pd", "Pd", "Pd", "Pd", "Pd", "Pd", "Pd", "Pd", "Pd", "Pd", "Pd", "Pd", "Pd", "Pd", "Pd", "Pd", "Pd", "Pd", "Pd", "Pd", "Pd", "Pd", "Pd", "Pd", "Pd", "Pd", "Pd", "Pd", "Pd", "Pd", "Pd", "Os", "Pd", "Pd", "Pd", "Pd", "Pd", "Pd", "Pd", "Pd", "Pd", "Pd", "Pd", "Pd", "Pd", "Pd", "Pd", "Pd", "Pd", "Pd", "Pd", "Pd", "Pd", "Pd", "Pd", "Pd"], "cell": [[8.290332, 0.0, 0.0], [0.0, 8.290332, 0.0], [0.0, -0.829033, 21.45435]], "positions": [[0.688871, 4.910759, 16.178943], [2.073045, 0.811733, 17.350937], [0.698193, 3.056961, 17.942252], [2.082412, 5.439053, 18.44563], [0.679458, -0.620533, 19.20192], [2.073179, 1.692325, 19.914894], [0.678794, 4.065256, 20.480439], [2.046534, 6.332311, 21.103995], [0.677142, 1.095929, 0.372625], [2.070305, 3.437754, 0.99975], [0.677398, 5.801239, 1.556564], [2.082817, 8.088492, 2.349233], [0.694431, 2.026573, 3.026136], [2.080517, 4.427278, 3.524712], [0.692703, 6.652896, 4.155564], [2.073466, 2.580628, 5.311582], [2.079546, 7.170384, 15.636396], [0.697566, 1.238945, 15.042472], [2.076107, 3.479142, 14.344722], [0.696398, 5.805439, 13.64237], [2.076911, -0.164517, 13.041068], [0.695888, 2.128434, 12.393832], [2.077832, 4.425881, 11.709187], [0.696415, 6.736046, 11.063613], [2.077534, 0.744219, 10.429534], [0.695927, 3.052703, 9.780912], [2.078132, 5.350663, 9.099969], [0.695952, 7.644846, 8.453437], [2.077561, 1.674998, 7.847912], [0.695943, 3.99877, 7.142783], [2.077036, 6.244843, 6.461248], [0.696645, 0.306852, 5.856999], [3.459658, 4.894616, 16.16259], [4.846271, 0.811733, 17.350937], [3.459658, 3.052452, 17.942868], [4.836904, 5.439053, 18.44563], [3.459658, -0.620411, 19.162974], [4.846138, 1.692325, 19.914894], [3.459658, 4.034592, 20.479197], [4.872782, 6.332311, 21.103995], [3.459658, 1.125783, 0.391108], [4.849011, 3.437754, 0.99975], [3.459658, 5.806416, 1.579101], [4.836499, 8.088492, 2.349233], [3.459658, 2.047926, 3.02827], [4.838799, 4.427278, 3.524712], [3.459658, 6.653845, 4.167385], [4.84585, 2.580628, 5.311582], [4.839771, 7.170384, 15.636396], [3.459658, 1.234462, 15.033923], [4.843209, 3.479142, 14.344722], [3.459658, 5.806287, 13.637988], [4.842405, -0.164517, 13.041068], [3.459658, 2.127661, 12.389505], [4.841484, 4.425881, 11.709187], [3.459658, 6.737078, 11.061814], [4.841782, 0.744219, 10.429534], [3.459658, 3.05308, 9.778954], [4.841184, 5.350663, 9.099969], [3.459658, 7.646174, 8.453056], [4.841755, 1.674998, 7.847912], [3.459658, 3.998536, 7.139688], [4.84228, 6.244843, 6.461248], [3.459658, 0.313516, 5.858224], [6.230445, 4.910759, 16.178943], [7.604824, 0.812512, 17.346723], [6.221123, 3.056961, 17.942252], [7.604824, 5.444489, 18.505236], [6.239858, -0.620533, 19.20192], [7.604824, 1.704028, 19.909237], [6.240522, 4.065256, 20.480439], [7.604824, 6.317774, 21.089094], [6.242174, 1.095929, 0.372625], [7.604824, 3.428538, 1.006327], [6.241918, 5.801239, 1.556564], [7.604824, 8.056971, 2.281451], [6.224885, 2.026573, 3.026136], [7.604824, 4.411511, 3.535109], [6.226614, 6.652896, 4.155564], [7.604824, 2.574222, 5.317473], [7.604824, 7.176747, 15.629222], [6.221751, 1.238945, 15.042472], [7.604824, 3.481933, 14.351692], [6.222918, 5.805439, 13.64237], [7.604824, -0.162612, 13.040857], [6.223428, 2.128434, 12.393832], [7.604824, 4.425396, 11.711566], [6.222901, 6.736046, 11.063613], [7.604824, 0.743882, 10.431014], [6.223389, 3.052703, 9.780912], [7.604824, 5.350803, 9.10115], [6.223364, 7.644846, 8.453437], [7.604824, 1.673629, 7.850303], [6.223373, 3.99877, 7.142783], [7.604824, 6.243059, 6.458697], [6.222671, 0.306852, 5.856999]]}, "relaxed_by_dft_angstrom": {"symbols": ["Pd", "Pd", "Pd", "Pd", "Pd", "Pd", "Pd", "Pd", "Pd", "Pd", "Pd", "Pd", "Pd", "Pd", "Pd", "Pd", "Pd", "Pd", "Pd", "Pd", "Pd", "Pd", "Pd", "Pd", "Pd", "Pd", "Pd", "Pd", "Pd", "Pd", "Pd", "Pd", "Pd", "Pd", "Pd", "Pd", "Pd", "Pd", "Pd", "Pd", "Pd", "Pd", "Pd", "Pd", "Pd", "Pd", "Pd", "Pd", "Pd", "Pd", "Pd", "Pd", "Pd", "Pd", "Pd", "Pd", "Pd", "Pd", "Pd", "Pd", "Pd", "Pd", "Pd", "Pd", "Pd", "Pd", "Pd", "Pd", "Pd", "Pd", "Pd", "Os", "Pd", "Pd", "Pd", "Pd", "Pd", "Pd", "Pd", "Pd", "Pd", "Pd", "Pd", "Pd", "Pd", "Pd", "Pd", "Pd", "Pd", "Pd", "Pd", "Pd", "Pd", "Pd", "Pd", "Pd"], "cell": [[8.290332, 0.0, 0.0], [0.0, 8.290332, 0.0], [0.0, -0.829033, 21.45435]], "positions": [[0.686232, 4.919541, 16.179735], [2.069927, 0.785058, 17.359874], [0.699334, 3.046494, 17.929315], [2.085693, 5.421155, 18.447665], [0.680763, -0.636229, 19.206515], [2.071416, 1.695798, 19.911137], [0.679513, 4.062753, 20.477494], [2.050601, 6.329602, 21.109932], [0.677162, 1.098688, 0.366504], [2.067989, 3.439015, 1.00386], [0.674705, 5.799727, 1.552331], [2.085362, 8.093031, 2.341596], [0.696111, 2.030572, 3.029346], [2.079501, 4.435592, 3.530752], [0.692717, 6.668967, 4.149135], [2.073669, 2.582731, 5.314131], [2.080206, 7.171112, 15.620254], [0.698375, 1.241902, 15.054379], [2.075333, 3.483366, 14.350176], [0.696475, 5.807216, 13.634028], [2.07729, -0.159716, 13.037061], [0.696082, 2.133899, 12.403602], [2.078039, 4.424444, 11.711145], [0.696262, 6.731581, 11.054096], [2.077806, 0.748661, 10.440598], [0.696095, 3.05272, 9.779688], [2.077592, 5.347382, 9.093438], [0.696107, 7.644426, 8.45874], [2.077256, 1.674522, 7.85484], [0.696102, 3.998198, 7.142362], [2.075802, 6.247181, 6.452914], [0.696187, 0.310998, 5.866959], [3.459658, 4.902609, 16.160639], [4.849389, 0.785058, 17.359874], [3.459658, 3.037277, 17.924301], [4.833624, 5.421155, 18.447665], [3.459658, -0.630046, 19.167749], [4.8479, 1.695798, 19.911137], [3.459658, 4.027499, 20.474277], [4.868715, 6.329602, 21.109932], [3.459658, 1.136603, 0.386852], [4.851327, 3.439015, 1.00386], [3.459658, 5.800496, 1.578943], [4.833954, 8.093031, 2.341596], [3.459658, 2.055561, 3.034238], [4.839815, 4.435592, 3.530752], [3.459658, 6.671654, 4.164447], [4.845647, 2.582731, 5.314131], [4.83911, 7.171112, 15.620254], [3.459658, 1.239218, 15.048113], [4.843983, 3.483366, 14.350176], [3.459658, 5.808969, 13.629123], [4.842026, -0.159716, 13.037061], [3.459658, 2.132933, 12.399639], [4.841277, 4.424444, 11.711145], [3.459658, 6.732008, 11.051629], [4.841511, 0.748661, 10.440598], [3.459658, 3.053299, 9.777448], [4.841724, 5.347382, 9.093438], [3.459658, 7.645462, 8.457918], [4.842061, 1.674522, 7.85484], [3.459658, 4.000153, 7.139902], [4.843515, 6.247181, 6.452914], [3.459658, 0.318817, 5.870222], [6.233084, 4.919541, 16.179735], [7.604824, 0.791264, 17.35528], [6.219982, 3.046494, 17.929315], [7.604824, 5.437599, 18.505925], [6.238553, -0.636229, 19.206515], [7.604824, 1.703175, 19.906803], [6.239803, 4.062753, 20.477494], [7.604824, 6.32053, 21.094244], [6.242155, 1.098688, 0.366504], [7.604824, 3.427026, 1.007387], [6.244611, 5.799727, 1.552331], [7.604824, 8.058762, 2.269801], [6.223205, 2.030572, 3.029346], [7.604824, 4.418859, 3.537354], [6.226599, 6.668967, 4.149135], [7.604824, 2.57555, 5.318552], [7.604824, 7.178405, 15.612296], [6.220941, 1.241902, 15.054379], [7.604824, 3.48456, 14.355609], [6.222841, 5.807216, 13.634028], [7.604824, -0.159746, 13.036534], [6.223234, 2.133899, 12.403602], [7.604824, 4.424209, 11.714249], [6.223055, 6.731581, 11.054096], [7.604824, 0.748779, 10.443092], [6.223221, 3.05272, 9.779688], [7.604824, 5.346624, 9.094334], [6.223209, 7.644426, 8.45874], [7.604824, 1.672564, 7.857657], [6.223214, 3.998198, 7.142362], [7.604824, 6.246055, 6.453295], [6.22313, 0.310998, 5.866959]]}}, {"cell": "Σ9(221) tilt boundary with one Os", "site": "in place of one Pd, 0.0 Å from site 10, with like sites only 2.76 Å apart, 12 neighbours at 2.66–2.75 Å and the next at 3.87", "energy_from_the_grain_eV": 0.09, "k_mesh": [4, 4, 2], "energy_eV": -675034.3413912753, "stress_GPa": [[1.506, -0.0, 0.0], [-0.0, 0.5051, 0.1471], [0.0, 0.1471, -0.3156]], "total_site_moment_bohr_magnetons": 0.0, "start_made_by": "relaxation in the learned potential PET-OMat", "start_angstrom": {"symbols": ["Pd", "Pd", "Pd", "Pd", "Pd", "Pd", "Pd", "Pd", "Pd", "Pd", "Pd", "Pd", "Pd", "Pd", "Pd", "Pd", "Pd", "Pd", "Pd", "Pd", "Pd", "Pd", "Pd", "Pd", "Pd", "Pd", "Pd", "Pd", "Pd", "Pd", "Pd", "Pd", "Pd", "Pd", "Pd", "Pd", "Pd", "Pd", "Pd", "Pd", "Pd", "Pd", "Pd", "Pd", "Pd", "Pd", "Pd", "Pd", "Pd", "Pd", "Pd", "Pd", "Pd", "Pd", "Pd", "Pd", "Pd", "Pd", "Pd", "Pd", "Pd", "Pd", "Pd", "Pd", "Pd", "Pd", "Pd", "Pd", "Pd", "Pd", "Pd", "Pd", "Pd", "Pd", "Pd", "Pd", "Pd", "Pd", "Pd", "Pd", "Pd", "Pd", "Pd", "Pd", "Pd", "Pd", "Pd", "Pd", "Pd", "Pd", "Pd", "Pd", "Os", "Pd", "Pd", "Pd"], "cell": [[8.290332, 0.0, 0.0], [0.0, 8.290332, 0.0], [0.0, -0.829033, 21.45435]], "positions": [[0.69613, 4.883831, 16.159791], [2.076381, 0.828005, 17.330245], [0.695487, 3.064921, 17.953431], [2.077271, 5.454398, 18.447586], [0.695943, -0.594047, 19.156877], [2.077945, 1.699636, 19.912175], [0.695591, 4.04964, 20.483732], [2.077462, 6.355719, 21.100743], [0.696325, 1.158304, 0.393218], [2.077331, 3.472532, 1.012661], [0.694742, 5.81168, 1.592019], [2.079476, 8.109306, 2.338582], [0.696532, 2.065341, 3.028263], [2.075979, 4.447224, 3.563859], [0.695367, 6.69527, 4.163999], [2.082433, 2.565301, 5.306817], [2.077078, 7.162366, 15.639454], [0.694218, 1.223832, 15.023782], [2.077213, 3.470021, 14.331984], [0.696427, 5.795538, 13.633046], [2.079153, -0.179624, 13.042375], [0.695381, 2.114042, 12.377039], [2.071419, 4.402387, 11.688003], [0.696841, 6.7256, 11.057614], [2.085016, 0.720645, 10.441961], [0.672814, 3.016212, 9.743533], [2.06977, 5.340321, 9.090501], [0.676256, 7.662875, 8.447992], [2.048113, 1.65725, 7.86064], [0.677338, 3.932278, 7.157306], [2.070782, 6.209922, 6.464184], [0.691664, 0.309444, 5.917427], [3.459658, 4.886782, 16.16304], [4.842935, 0.828005, 17.330245], [3.459658, 3.064072, 17.951308], [4.842045, 5.454398, 18.447586], [3.459658, -0.595192, 19.155738], [4.841371, 1.699636, 19.912175], [3.459658, 4.049562, 20.481515], [4.841855, 6.355719, 21.100743], [3.459658, 1.156742, 0.390212], [4.841985, 3.472532, 1.012661], [3.459658, 5.813336, 1.589414], [4.83984, 8.109306, 2.338582], [3.459658, 2.069925, 3.019762], [4.843337, 4.447224, 3.563859], [3.459658, 6.684302, 4.168169], [4.836883, 2.565301, 5.306817], [4.842238, 7.162366, 15.639454], [3.459658, 1.228702, 15.031781], [4.842103, 3.470021, 14.331984], [3.459658, 5.794172, 13.64117], [4.840163, -0.179624, 13.042375], [3.459658, 2.113773, 12.39185], [4.847897, 4.402387, 11.688003], [3.459658, 6.708597, 11.064983], [4.834301, 0.720645, 10.441961], [3.459658, 3.023935, 9.77765], [4.849546, 5.340321, 9.090501], [3.459658, 7.62954, 8.457149], [4.871203, 1.65725, 7.86064], [3.459658, 3.969893, 7.148248], [4.848534, 6.209922, 6.464184], [3.459658, 0.309946, 5.888164], [6.223187, 4.883831, 16.159791], [7.604824, 0.827763, 17.329077], [6.223829, 3.064921, 17.953431], [7.604824, 5.455561, 18.445926], [6.223373, -0.594047, 19.156877], [7.604824, 1.70041, 19.915282], [6.223726, 4.04964, 20.483732], [7.604824, 6.356188, 21.10075], [6.222991, 1.158304, 0.393218], [7.604824, 3.474309, 1.023197], [6.224574, 5.81168, 1.592019], [7.604824, 8.1105, 2.33543], [6.222784, 2.065341, 3.028263], [7.604824, 4.439001, 3.590309], [6.223949, 6.69527, 4.163999], [7.604824, 2.525788, 5.321042], [7.604824, 7.159562, 15.639727], [6.225098, 1.223832, 15.023782], [7.604824, 3.468742, 14.327047], [6.222889, 5.795538, 13.633046], [7.604824, -0.174214, 13.02249], [6.223935, 2.114042, 12.377039], [7.604824, 4.415508, 11.692148], [6.222475, 6.7256, 11.057614], [7.604824, 0.740747, 10.387403], [6.246502, 3.016212, 9.743533], [7.604824, 5.350165, 9.091298], [6.24306, 7.662875, 8.447992], [7.604824, 1.652187, 7.845503], [6.241978, 3.932278, 7.157306], [7.604824, 6.196861, 6.446584], [6.227653, 0.309444, 5.917427]]}, "relaxed_by_dft_angstrom": {"symbols": ["Pd", "Pd", "Pd", "Pd", "Pd", "Pd", "Pd", "Pd", "Pd", "Pd", "Pd", "Pd", "Pd", "Pd", "Pd", "Pd", "Pd", "Pd", "Pd", "Pd", "Pd", "Pd", "Pd", "Pd", "Pd", "Pd", "Pd", "Pd", "Pd", "Pd", "Pd", "Pd", "Pd", "Pd", "Pd", "Pd", "Pd", "Pd", "Pd", "Pd", "Pd", "Pd", "Pd", "Pd", "Pd", "Pd", "Pd", "Pd", "Pd", "Pd", "Pd", "Pd", "Pd", "Pd", "Pd", "Pd", "Pd", "Pd", "Pd", "Pd", "Pd", "Pd", "Pd", "Pd", "Pd", "Pd", "Pd", "Pd", "Pd", "Pd", "Pd", "Pd", "Pd", "Pd", "Pd", "Pd", "Pd", "Pd", "Pd", "Pd", "Pd", "Pd", "Pd", "Pd", "Pd", "Pd", "Pd", "Pd", "Pd", "Pd", "Pd", "Pd", "Os", "Pd", "Pd", "Pd"], "cell": [[8.290332, 0.0, 0.0], [0.0, 8.290332, 0.0], [0.0, -0.829033, 21.45435]], "positions": [[0.694516, 4.89103, 16.160906], [2.075946, 0.808697, 17.336416], [0.695454, 3.053441, 17.944548], [2.077172, 5.44165, 18.445186], [0.695847, -0.604567, 19.161324], [2.077544, 1.697684, 19.91267], [0.695965, 4.04578, 20.479765], [2.077834, 6.353012, 21.104177], [0.69653, 1.160842, 0.391674], [2.076296, 3.474144, 1.015236], [0.694243, 5.814747, 1.588052], [2.077775, 8.11759, 2.335659], [0.696024, 2.074948, 3.036768], [2.075334, 4.456219, 3.567397], [0.696804, 6.704897, 4.158126], [2.08812, 2.566499, 5.30833], [2.078984, 7.160597, 15.628501], [0.695155, 1.222895, 15.03008], [2.075638, 3.472793, 14.335159], [0.696446, 5.79834, 13.624846], [2.079084, -0.177762, 13.042316], [0.694807, 2.119108, 12.382143], [2.072183, 4.403198, 11.690992], [0.696954, 6.72508, 11.047179], [2.086819, 0.724404, 10.454518], [0.672764, 3.016265, 9.740763], [2.067205, 5.340685, 9.086419], [0.675959, 7.665335, 8.450771], [2.050839, 1.655971, 7.867216], [0.679917, 3.929249, 7.159867], [2.0693, 6.203415, 6.4564], [0.689009, 0.309156, 5.919879], [3.459658, 4.88963, 16.163093], [4.84337, 0.808697, 17.336416], [3.459658, 3.052195, 17.94407], [4.842144, 5.44165, 18.445186], [3.459658, -0.606076, 19.159157], [4.841772, 1.697684, 19.91267], [3.459658, 4.046475, 20.476701], [4.841482, 6.353012, 21.104177], [3.459658, 1.158168, 0.385914], [4.84302, 3.474144, 1.015236], [3.459658, 5.814315, 1.587745], [4.841541, 8.11759, 2.335659], [3.459658, 2.081162, 3.019442], [4.843982, 4.456219, 3.567397], [3.459658, 6.702253, 4.162366], [4.831196, 2.566499, 5.30833], [4.840332, 7.160597, 15.628501], [3.459658, 1.233762, 15.04311], [4.843678, 3.472793, 14.335159], [3.459658, 5.793163, 13.635], [4.840232, -0.177762, 13.042316], [3.459658, 2.117577, 12.402313], [4.847133, 4.403198, 11.690992], [3.459658, 6.705941, 11.057312], [4.832497, 0.724404, 10.454518], [3.459658, 3.027562, 9.778502], [4.852112, 5.340685, 9.086419], [3.459658, 7.627718, 8.463971], [4.868477, 1.655971, 7.867216], [3.459658, 3.968183, 7.152714], [4.850016, 6.203415, 6.4564], [3.459658, 0.308346, 5.901239], [6.2248, 4.89103, 16.160906], [7.604824, 0.808042, 17.333896], [6.223862, 3.053441, 17.944548], [7.604824, 5.440806, 18.448974], [6.223469, -0.604567, 19.161324], [7.604824, 1.697795, 19.916466], [6.223351, 4.04578, 20.479765], [7.604824, 6.355459, 21.105379], [6.222787, 1.160842, 0.391674], [7.604824, 3.476392, 1.024677], [6.225073, 5.814747, 1.588052], [7.604824, 8.119571, 2.336358], [6.223292, 2.074948, 3.036768], [7.604824, 4.448786, 3.590301], [6.222512, 6.704897, 4.158126], [7.604824, 2.53893, 5.332393], [7.604824, 7.162073, 15.619426], [6.224161, 1.222895, 15.03008], [7.604824, 3.472057, 14.330504], [6.22287, 5.79834, 13.624846], [7.604824, -0.170828, 13.011153], [6.224509, 2.119108, 12.382143], [7.604824, 4.415582, 11.692199], [6.222362, 6.72508, 11.047179], [7.604824, 0.751784, 10.388463], [6.246552, 3.016265, 9.740763], [7.604824, 5.349196, 9.087119], [6.243357, 7.665335, 8.450771], [7.604824, 1.640069, 7.838452], [6.239399, 3.929249, 7.159867], [7.604824, 6.190732, 6.440068], [6.230307, 0.309156, 5.919879]]}}, {"cell": "clean Σ5(100) twist boundary", "k_mesh": [4, 4, 2], "energy_eV": -698565.9906423743, "stress_GPa": [[2.1605, 0.0, -0.0], [0.0, 2.1605, -0.0], [-0.0, -0.0, -0.3227]], "total_site_moment_bohr_magnetons": 0.0, "start_made_by": "relaxation in the learned potential PET-OMat", "start_angstrom": {"symbols": ["Pd", "Pd", "Pd", "Pd", "Pd", "Pd", "Pd", "Pd", "Pd", "Pd", "Pd", "Pd", "Pd", "Pd", "Pd", "Pd", "Pd", "Pd", "Pd", "Pd", "Pd", "Pd", "Pd", "Pd", "Pd", "Pd", "Pd", "Pd", "Pd", "Pd", "Pd", "Pd", "Pd", "Pd", "Pd", "Pd", "Pd", "Pd", "Pd", "Pd", "Pd", "Pd", "Pd", "Pd", "Pd", "Pd", "Pd", "Pd", "Pd", "Pd", "Pd", "Pd", "Pd", "Pd", "Pd", "Pd", "Pd", "Pd", "Pd", "Pd", "Pd", "Pd", "Pd", "Pd", "Pd", "Pd", "Pd", "Pd", "Pd", "Pd", "Pd", "Pd", "Pd", "Pd", "Pd", "Pd", "Pd", "Pd", "Pd", "Pd", "Pd", "Pd", "Pd", "Pd", "Pd", "Pd", "Pd", "Pd", "Pd", "Pd", "Pd", "Pd", "Pd", "Pd", "Pd", "Pd", "Pd", "Pd", "Pd", "Pd"], "cell": [[8.290332, -2.763444, 0.0], [2.763444, 8.290332, 0.0], [0.0, 0.0, 20.149965]], "positions": [[8.56476, 2.975949, 16.29639], [3.108449, 2.921573, 16.29639], [2.983496, 5.668816, 16.29639], [0.290629, 0.087552, 16.29639], [8.57286, 0.150028, 16.052648], [9.954582, 4.295194, 18.255777], [4.441888, 4.322598, 18.193083], [7.218542, 1.517556, 18.193083], [1.636847, 1.545944, 18.193083], [1.650056, 4.267791, 18.193083], [0.291042, 0.158407, 0.010565], [8.57286, 0.150028, 0.010565], [8.564347, 2.905094, 0.010565], [3.037594, 2.921986, 0.010565], [3.054351, 5.668403, 0.010565], [1.636847, 1.545944, 1.978013], [1.650056, 4.267791, 1.978013], [9.954582, 4.295194, 1.915319], [4.441888, 4.322598, 1.978013], [7.218542, 1.517556, 1.978013], [3.108449, 2.921573, 3.874706], [2.983496, 5.668816, 3.874706], [5.817517, 2.850996, 3.874706], [8.57286, 0.150028, 4.118448], [8.56476, 2.975949, 3.874706], [8.25255, 2.039318, 13.949689], [2.171818, 3.233783, 13.949689], [9.954582, 4.295194, 14.193431], [6.683571, -0.170282, 13.949689], [0.602839, 1.024183, 13.949689], [1.945682, 5.154667, 12.052995], [4.146263, 3.435722, 12.052995], [6.331666, 1.813182, 12.052995], [8.57286, 0.150028, 11.990302], [8.050611, 4.013763, 12.052995], [6.626639, -0.1281, 10.085548], [0.560657, 0.967251, 10.085548], [8.294732, 2.09625, 10.085548], [2.22875, 3.191601, 10.085548], [9.954582, 4.295194, 10.085548], [8.57286, 0.150028, 8.180794], [2.523723, 1.250319, 8.118101], [1.945682, 5.154667, 8.118101], [4.146263, 3.435722, 8.118101], [6.331666, 1.813182, 8.118101], [2.171818, 3.233783, 6.221407], [9.954582, 4.295194, 5.977665], [6.683571, -0.170282, 6.221407], [0.602839, 1.024183, 6.221407], [8.25255, 2.039318, 6.221407], [3.037872, 0.212505, 16.29639], [8.635337, 5.685017, 16.29639], [5.74694, 0.141928, 16.29639], [5.817517, 2.850996, 16.29639], [5.809416, 5.676916, 16.052648], [4.427694, 1.53175, 18.255777], [7.205332, -1.20429, 18.193083], [4.455098, 7.044445, 18.193083], [7.163735, 4.309388, 18.193083], [4.4135, -1.259097, 18.193083], [5.81793, 2.921851, 0.010565], [5.809416, 5.676916, 0.010565], [3.037459, 0.14165, 0.010565], [8.564482, 5.68543, 0.010565], [5.817795, 0.141515, 0.010565], [7.163735, 4.309388, 1.978013], [4.4135, -1.259097, 1.978013], [4.427694, 1.53175, 1.915319], [7.205332, -1.20429, 1.978013], [4.455098, 7.044445, 1.978013], [8.635337, 5.685017, 3.874706], [5.74694, 0.141928, 3.874706], [0.290629, 0.087552, 3.874706], [5.809416, 5.676916, 4.118448], [3.037872, 0.212505, 3.874706], [2.725662, -0.724126, 13.949689], [7.698706, 5.997227, 13.949689], [4.427694, 1.53175, 14.193431], [3.920127, 5.356606, 13.949689], [6.129727, 3.787627, 13.949689], [4.709126, -0.372221, 12.052995], [6.909707, -2.091166, 12.052995], [3.568222, 7.34007, 12.052995], [5.809416, 5.676916, 11.990302], [2.523723, 1.250319, 12.052995], [3.863195, 5.398788, 10.085548], [6.087545, 3.730695, 10.085548], [2.767844, -0.667194, 10.085548], [7.755638, 5.955045, 10.085548], [4.427694, 1.53175, 10.085548], [5.809416, 5.676916, 8.180794], [8.050611, 4.013763, 8.118101], [4.709126, -0.372221, 8.118101], [6.909707, -2.091166, 8.118101], [3.568222, 7.34007, 8.118101], [7.698706, 5.997227, 6.221407], [4.427694, 1.53175, 5.977665], [3.920127, 5.356606, 6.221407], [6.129727, 3.787627, 6.221407], [2.725662, -0.724126, 6.221407]]}, "relaxed_by_dft_angstrom": {"symbols": ["Pd", "Pd", "Pd", "Pd", "Pd", "Pd", "Pd", "Pd", "Pd", "Pd", "Pd", "Pd", "Pd", "Pd", "Pd", "Pd", "Pd", "Pd", "Pd", "Pd", "Pd", "Pd", "Pd", "Pd", "Pd", "Pd", "Pd", "Pd", "Pd", "Pd", "Pd", "Pd", "Pd", "Pd", "Pd", "Pd", "Pd", "Pd", "Pd", "Pd", "Pd", "Pd", "Pd", "Pd", "Pd", "Pd", "Pd", "Pd", "Pd", "Pd", "Pd", "Pd", "Pd", "Pd", "Pd", "Pd", "Pd", "Pd", "Pd", "Pd", "Pd", "Pd", "Pd", "Pd", "Pd", "Pd", "Pd", "Pd", "Pd", "Pd", "Pd", "Pd", "Pd", "Pd", "Pd", "Pd", "Pd", "Pd", "Pd", "Pd", "Pd", "Pd", "Pd", "Pd", "Pd", "Pd", "Pd", "Pd", "Pd", "Pd", "Pd", "Pd", "Pd", "Pd", "Pd", "Pd", "Pd", "Pd", "Pd", "Pd"], "cell": [[8.290332, -2.763444, 0.0], [2.763444, 8.290332, 0.0], [0.0, 0.0, 20.149965]], "positions": [[8.561936, 2.984952, 16.293233], [3.117452, 2.924397, 16.293233], [2.974493, 5.665992, 16.293233], [0.293453, 0.078549, 16.293233], [8.57286, 0.150028, 16.050389], [9.954582, 4.295194, 18.257148], [4.439693, 4.324836, 18.194437], [7.22078, 1.519752, 18.194437], [1.634609, 1.543749, 18.194437], [1.652252, 4.265553, 18.194437], [0.287101, 0.160391, 0.010565], [8.57286, 0.150028, 0.010565], [8.568288, 2.90311, 0.010565], [3.03561, 2.918045, 0.010565], [3.056334, 5.672344, 0.010565], [1.634609, 1.543749, 1.976659], [1.652252, 4.265553, 1.976659], [9.954582, 4.295194, 1.913948], [4.439693, 4.324836, 1.976659], [7.22078, 1.519752, 1.976659], [3.117452, 2.924397, 3.877863], [2.974493, 5.665992, 3.877863], [5.820341, 2.841993, 3.877863], [8.57286, 0.150028, 4.120707], [8.561936, 2.984952, 3.877863], [8.244889, 2.03381, 13.952845], [2.16631, 3.241444, 13.952845], [9.954582, 4.295194, 14.19569], [6.689079, -0.177943, 13.952845], [0.6105, 1.029691, 13.952845], [1.948781, 5.15514, 12.051642], [4.143164, 3.435249, 12.051642], [6.331193, 1.816281, 12.051642], [8.57286, 0.150028, 11.988931], [8.051084, 4.010664, 12.051642], [6.627417, -0.123757, 10.085548], [0.556313, 0.968029, 10.085548], [8.299075, 2.095472, 10.085548], [2.227972, 3.187257, 10.085548], [9.954582, 4.295194, 10.085548], [8.57286, 0.150028, 8.182165], [2.524196, 1.24722, 8.119454], [1.948781, 5.15514, 8.119454], [4.143164, 3.435249, 8.119454], [6.331193, 1.816281, 8.119454], [2.16631, 3.241444, 6.21825], [9.954582, 4.295194, 5.975406], [6.689079, -0.177943, 6.21825], [0.6105, 1.029691, 6.21825], [8.244889, 2.03381, 6.21825], [3.035048, 0.221508, 16.293233], [8.64434, 5.687841, 16.293233], [5.737937, 0.139104, 16.293233], [5.820341, 2.841993, 16.293233], [5.809416, 5.676916, 16.050389], [4.427694, 1.53175, 18.257148], [7.203137, -1.202052, 18.194437], [4.457336, 7.04664, 18.194437], [7.161497, 4.307193, 18.194437], [4.415696, -1.261335, 18.194437], [5.813989, 2.923835, 0.010565], [5.809416, 5.676916, 0.010565], [3.0414, 0.139666, 0.010565], [8.562498, 5.681489, 0.010565], [5.819778, 0.145456, 0.010565], [7.161497, 4.307193, 1.976659], [4.415696, -1.261335, 1.976659], [4.427694, 1.53175, 1.913948], [7.203137, -1.202052, 1.976659], [4.457336, 7.04664, 1.976659], [8.64434, 5.687841, 3.877863], [5.737937, 0.139104, 3.877863], [0.293453, 0.078549, 3.877863], [5.809416, 5.676916, 4.120707], [3.035048, 0.221508, 3.877863], [2.718001, -0.729634, 13.952845], [7.693198, 6.004888, 13.952845], [4.427694, 1.53175, 14.19569], [3.925635, 5.348945, 13.952845], [6.137388, 3.793135, 13.952845], [4.712225, -0.371748, 12.051642], [6.906608, -2.091639, 12.051642], [3.567749, 7.343169, 12.051642], [5.809416, 5.676916, 11.988931], [2.524196, 1.24722, 12.051642], [3.863973, 5.403131, 10.085548], [6.083201, 3.731473, 10.085548], [2.772187, -0.667972, 10.085548], [7.75486, 5.950701, 10.085548], [4.427694, 1.53175, 10.085548], [5.809416, 5.676916, 8.182165], [8.051084, 4.010664, 8.119454], [4.712225, -0.371748, 8.119454], [6.906608, -2.091639, 8.119454], [3.567749, 7.343169, 8.119454], [7.693198, 6.004888, 6.21825], [4.427694, 1.53175, 5.975406], [3.925635, 5.348945, 6.21825], [6.137388, 3.793135, 6.21825], [2.718001, -0.729634, 6.21825]]}}, {"cell": "Σ5(100) twist boundary with one Os", "site": "in place of one Pd, 0.4 Å from site 1, with like sites only 2.55 Å apart, 9 neighbours at 2.46–2.61 Å and the next at 3.43", "energy_from_the_grain_eV": -0.085, "k_mesh": [4, 4, 2], "energy_eV": -702977.3131097128, "stress_GPa": [[2.2598, -0.0274, 0.5213], [-0.0274, 2.1918, -0.1653], [0.5213, -0.1653, -0.3108]], "total_site_moment_bohr_magnetons": 0.0, "start_made_by": "relaxation in the learned potential PET-OMat", "start_angstrom": {"symbols": ["Pd", "Pd", "Pd", "Pd", "Pd", "Pd", "Pd", "Pd", "Pd", "Pd", "Pd", "Pd", "Pd", "Pd", "Pd", "Pd", "Pd", "Pd", "Pd", "Pd", "Pd", "Pd", "Pd", "Pd", "Pd", "Pd", "Pd", "Pd", "Pd", "Pd", "Pd", "Pd", "Pd", "Pd", "Pd", "Pd", "Pd", "Pd", "Pd", "Pd", "Pd", "Pd", "Pd", "Pd", "Pd", "Pd", "Pd", "Pd", "Pd", "Pd", "Pd", "Os", "Pd", "Pd", "Pd", "Pd", "Pd", "Pd", "Pd", "Pd", "Pd", "Pd", "Pd", "Pd", "Pd", "Pd", "Pd", "Pd", "Pd", "Pd", "Pd", "Pd", "Pd", "Pd", "Pd", "Pd", "Pd", "Pd", "Pd", "Pd", "Pd", "Pd", "Pd", "Pd", "Pd", "Pd", "Pd", "Pd", "Pd", "Pd", "Pd", "Pd", "Pd", "Pd", "Pd", "Pd", "Pd", "Pd", "Pd", "Pd"], "cell": [[8.290332, -2.763444, 0.0], [2.763444, 8.290332, 0.0], [0.0, 0.0, 20.149965]], "positions": [[8.32259, 3.243686, 16.152075], [2.910862, 3.002468, 16.337165], [2.825318, 5.70341, 16.245746], [-0.130254, 0.174592, 16.2438], [8.459133, 0.232296, 16.091229], [9.736033, 4.356318, 18.243518], [4.238016, 4.405364, 18.197576], [7.024652, 1.592642, 18.128793], [1.423989, 1.599258, 18.186715], [1.432017, 4.369692, 18.166625], [0.093808, 0.222752, 0.016406], [8.371703, 0.224834, -0.00921], [8.372332, 2.95526, 0.018092], [2.840919, 2.985775, -0.00095], [2.851605, 5.750672, -0.007408], [1.452385, 1.608989, 1.966849], [1.46807, 4.349115, 1.984456], [9.779193, 4.341418, 1.926206], [4.250019, 4.386632, 1.965485], [7.039779, 1.586146, 1.998239], [2.93898, 2.987662, 3.84875], [2.838185, 5.706516, 3.919564], [5.607836, 2.909052, 3.872994], [8.467944, 0.20507, 4.090415], [8.366207, 3.074954, 3.936372], [8.503826, 1.94398, 13.938936], [2.390584, 3.178563, 13.895993], [10.143226, 4.224379, 14.099159], [6.881082, -0.227239, 13.977636], [0.891707, 0.973496, 14.027713], [2.158232, 5.089415, 12.024119], [4.374463, 3.389164, 12.053216], [6.535128, 1.751313, 12.074659], [8.767536, 0.065303, 11.993396], [8.240504, 3.954734, 12.06177], [6.822885, -0.195158, 10.101168], [0.757741, 0.895373, 10.091796], [8.484731, 2.023804, 10.092597], [2.426482, 3.121839, 10.087004], [10.153932, 4.240846, 10.098149], [8.738255, 0.077501, 8.185493], [2.703648, 1.177876, 8.144087], [2.137217, 5.100136, 8.146846], [4.347733, 3.385874, 8.12609], [6.515201, 1.75678, 8.112134], [2.341834, 3.181559, 6.275505], [10.0658, 4.270887, 6.02052], [6.82168, -0.233729, 6.187417], [0.82174, 0.979867, 6.174151], [8.455477, 1.962417, 6.238907], [2.748024, 0.346892, 16.206648], [8.361675, 5.7768, 16.567467], [5.548933, 0.062687, 16.212761], [5.561647, 2.890477, 16.288149], [5.779758, 5.739235, 16.088625], [4.236736, 1.578358, 18.227758], [6.977066, -1.128046, 18.213169], [4.224993, 7.137684, 18.136873], [6.964486, 4.366859, 18.218072], [4.181746, -1.164274, 18.208399], [5.623359, 2.983657, -0.006172], [5.589316, 5.753813, 0.021296], [2.839041, 0.206633, -0.003123], [8.361107, 5.751036, 0.039479], [5.621478, 0.233905, 0.020791], [6.977863, 4.355835, 1.965581], [4.211694, -1.174878, 1.983753], [4.239741, 1.582064, 1.927406], [7.015663, -1.126167, 1.964164], [4.266692, 7.115781, 1.99776], [8.458796, 5.75049, 3.831393], [5.5922, 0.176743, 3.915336], [0.072854, 0.154666, 3.871834], [5.700707, 5.724528, 4.086861], [2.828107, 0.311963, 3.937182], [2.991607, -0.826477, 13.947264], [7.984535, 5.913666, 14.132026], [4.565827, 1.494022, 14.147358], [4.101724, 5.283534, 13.996774], [6.383876, 3.728632, 14.015289], [4.940112, -0.470802, 12.077746], [7.129645, -2.157685, 12.083877], [3.794455, 7.277962, 12.073433], [6.034026, 5.602355, 12.03664], [2.73245, 1.170572, 12.037203], [4.070453, 5.347703, 10.093332], [6.281995, 3.673099, 10.098147], [2.980287, -0.746275, 10.101022], [7.954157, 5.883902, 10.094181], [4.636646, 1.46883, 10.096029], [5.981151, 5.610159, 8.180446], [8.223349, 3.945574, 8.141802], [4.906818, -0.4323, 8.14052], [7.108967, -2.145625, 8.121543], [3.755175, 7.28498, 8.111696], [7.871139, 5.942228, 6.261278], [4.537018, 1.50857, 6.020236], [4.057489, 5.293161, 6.192821], [6.345355, 3.742581, 6.174133], [2.930591, -0.802987, 6.234973]]}, "relaxed_by_dft_angstrom": {"symbols": ["Pd", "Pd", "Pd", "Pd", "Pd", "Pd", "Pd", "Pd", "Pd", "Pd", "Pd", "Pd", "Pd", "Pd", "Pd", "Pd", "Pd", "Pd", "Pd", "Pd", "Pd", "Pd", "Pd", "Pd", "Pd", "Pd", "Pd", "Pd", "Pd", "Pd", "Pd", "Pd", "Pd", "Pd", "Pd", "Pd", "Pd", "Pd", "Pd", "Pd", "Pd", "Pd", "Pd", "Pd", "Pd", "Pd", "Pd", "Pd", "Pd", "Pd", "Pd", "Os", "Pd", "Pd", "Pd", "Pd", "Pd", "Pd", "Pd", "Pd", "Pd", "Pd", "Pd", "Pd", "Pd", "Pd", "Pd", "Pd", "Pd", "Pd", "Pd", "Pd", "Pd", "Pd", "Pd", "Pd", "Pd", "Pd", "Pd", "Pd", "Pd", "Pd", "Pd", "Pd", "Pd", "Pd", "Pd", "Pd", "Pd", "Pd", "Pd", "Pd", "Pd", "Pd", "Pd", "Pd", "Pd", "Pd", "Pd", "Pd"], "cell": [[8.290332, -2.763444, 0.0], [2.763444, 8.290332, 0.0], [0.0, 0.0, 20.149965]], "positions": [[8.333593, 3.230196, 16.158225], [2.914328, 2.996886, 16.338273], [2.837001, 5.70014, 16.249043], [-0.138226, 0.187707, 16.241637], [8.477005, 0.24275, 16.08889], [9.740466, 4.359876, 18.238163], [4.242194, 4.403061, 18.196625], [7.029693, 1.588928, 18.131187], [1.428609, 1.602203, 18.190152], [1.438366, 4.368197, 18.172631], [0.099327, 0.219473, 0.017108], [8.372139, 0.219402, -0.006008], [8.373634, 2.954384, 0.018467], [2.845216, 2.987417, -0.000879], [2.852463, 5.749667, -0.006391], [1.457092, 1.603815, 1.967012], [1.467731, 4.347027, 1.98489], [9.783455, 4.340039, 1.926827], [4.253691, 4.386719, 1.964193], [7.04087, 1.583019, 2.003017], [2.945412, 2.981349, 3.84461], [2.840715, 5.700846, 3.920906], [5.607293, 2.916003, 3.873846], [8.48247, 0.194084, 4.09254], [8.366836, 3.068363, 3.933482], [8.500537, 1.956106, 13.932822], [2.378364, 3.178446, 13.89397], [10.139495, 4.221874, 14.094299], [6.871624, -0.222097, 13.981267], [0.881481, 0.966831, 14.021116], [2.148632, 5.09333, 12.019896], [4.369598, 3.396656, 12.054353], [6.526015, 1.751785, 12.078077], [8.761264, 0.068416, 11.993017], [8.23511, 3.959352, 12.056035], [6.8189, -0.196973, 10.100224], [0.761046, 0.89562, 10.092093], [8.473904, 2.022547, 10.090076], [2.423687, 3.128486, 10.088166], [10.150101, 4.240872, 10.094961], [8.738132, 0.07773, 8.18535], [2.70356, 1.182554, 8.145902], [2.13064, 5.102606, 8.144437], [4.346189, 3.392343, 8.125695], [6.510445, 1.755609, 8.110215], [2.338325, 3.182444, 6.274425], [10.052124, 4.273942, 6.019662], [6.817792, -0.233079, 6.189478], [0.819328, 0.97801, 6.179396], [8.454838, 1.963259, 6.23777], [2.728348, 0.340762, 16.207906], [8.352071, 5.774451, 16.571119], [5.54944, 0.069666, 16.217551], [5.566425, 2.881151, 16.288354], [5.786952, 5.724246, 16.088256], [4.237005, 1.579418, 18.227545], [6.978736, -1.129404, 18.20317], [4.223452, 7.135042, 18.133101], [6.973069, 4.365221, 18.216203], [4.182709, -1.164799, 18.203894], [5.630181, 2.983027, -0.008643], [5.590283, 5.754101, 0.018666], [2.84058, 0.204842, -0.003408], [8.365878, 5.754215, 0.042483], [5.62397, 0.232143, 0.018404], [6.980941, 4.356641, 1.964392], [4.21496, -1.17307, 1.983776], [4.246509, 1.58272, 1.924722], [7.020778, -1.127623, 1.966619], [4.269584, 7.110162, 2.00385], [8.463813, 5.744933, 3.830758], [5.599277, 0.17686, 3.917623], [0.075754, 0.153927, 3.876147], [5.71288, 5.719501, 4.09015], [2.836444, 0.306851, 3.93417], [3.007506, -0.828968, 13.951581], [7.997897, 5.902692, 14.136822], [4.550849, 1.498576, 14.146217], [4.089294, 5.291081, 13.994255], [6.371028, 3.735312, 14.013335], [4.938511, -0.473553, 12.078516], [7.131754, -2.156096, 12.082093], [3.795218, 7.27606, 12.074043], [6.035836, 5.604227, 12.036131], [2.731771, 1.171402, 12.039564], [4.066408, 5.350411, 10.092717], [6.280242, 3.676814, 10.097154], [2.978965, -0.746174, 10.102197], [7.953918, 5.88811, 10.093395], [4.633891, 1.472835, 10.097348], [5.979626, 5.614479, 8.180068], [8.218896, 3.94794, 8.140743], [4.903674, -0.429706, 8.140975], [7.109126, -2.14392, 8.121388], [3.753385, 7.284523, 8.110294], [7.867379, 5.943062, 6.262626], [4.528054, 1.511676, 6.021757], [4.052254, 5.300078, 6.19421], [6.340909, 3.743447, 6.178002], [2.935561, -0.797842, 6.235803]]}}, {"cell": "Σ5(100) twist boundary with one Os", "site": "in place of one Pd, 0.0 Å from site 3, with like sites only 2.72 Å apart, 12 neighbours at 2.66–2.84 Å and the next at 3.91", "energy_from_the_grain_eV": 0.046, "k_mesh": [4, 4, 2], "energy_eV": -702977.1806166613, "stress_GPa": [[2.3549, -0.0112, 0.0068], [-0.0112, 2.3152, 0.0125], [0.0068, 0.0125, -0.0876]], "total_site_moment_bohr_magnetons": 0.0, "start_made_by": "relaxation in the learned potential PET-OMat", "start_angstrom": {"symbols": ["Pd", "Pd", "Pd", "Pd", "Pd", "Pd", "Pd", "Pd", "Pd", "Pd", "Pd", "Pd", "Pd", "Pd", "Pd", "Pd", "Pd", "Pd", "Pd", "Pd", "Pd", "Pd", "Pd", "Pd", "Pd", "Pd", "Pd", "Pd", "Pd", "Pd", "Pd", "Pd", "Pd", "Pd", "Pd", "Pd", "Pd", "Pd", "Pd", "Pd", "Pd", "Pd", "Pd", "Pd", "Pd", "Pd", "Pd", "Pd", "Pd", "Pd", "Pd", "Pd", "Pd", "Pd", "Pd", "Pd", "Pd", "Pd", "Pd", "Pd", "Pd", "Pd", "Pd", "Pd", "Pd", "Pd", "Pd", "Pd", "Pd", "Pd", "Pd", "Pd", "Pd", "Pd", "Pd", "Pd", "Pd", "Pd", "Pd", "Pd", "Os", "Pd", "Pd", "Pd", "Pd", "Pd", "Pd", "Pd", "Pd", "Pd", "Pd", "Pd", "Pd", "Pd", "Pd", "Pd", "Pd", "Pd", "Pd", "Pd"], "cell": [[8.290332, -2.763444, 0.0], [2.763444, 8.290332, 0.0], [0.0, 0.0, 20.149965]], "positions": [[8.560939, 2.98587, 16.290481], [3.124552, 2.914559, 16.289617], [2.973641, 5.66119, 16.292183], [0.290967, 0.075595, 16.288185], [8.570752, 0.14706, 16.037195], [9.953432, 4.297634, 18.253799], [4.442811, 4.323614, 18.191349], [7.224095, 1.521968, 18.195833], [1.635639, 1.543501, 18.192031], [1.653826, 4.265594, 18.194774], [0.287993, 0.160972, 0.011354], [8.575605, 0.151001, 0.014401], [8.571136, 2.905916, 0.013007], [3.037785, 2.918857, 0.01258], [3.05847, 5.67395, 0.011373], [1.636174, 1.543598, 1.981501], [1.654963, 4.267009, 1.980876], [9.956929, 4.29689, 1.920319], [4.441729, 4.326157, 1.981369], [7.223114, 1.521929, 1.981707], [3.118731, 2.925061, 3.883306], [2.975441, 5.66646, 3.885667], [5.823033, 2.845728, 3.886757], [8.575927, 0.151543, 4.127927], [8.563479, 2.9854, 3.886697], [8.237312, 2.022058, 13.954802], [2.183228, 3.250801, 13.952948], [9.944173, 4.303878, 14.193397], [6.650244, -0.181194, 13.924436], [0.61065, 1.041958, 13.950832], [1.948075, 5.164169, 12.060289], [4.149949, 3.474309, 12.053235], [6.289261, 1.779876, 12.06567], [8.600233, 0.147561, 11.997118], [8.038968, 3.9875, 12.054822], [6.600456, -0.123307, 10.132768], [0.561834, 0.975776, 10.102362], [8.292181, 2.089666, 10.10137], [2.239389, 3.195126, 10.095321], [9.943825, 4.30262, 10.098002], [8.562991, 0.150466, 8.207906], [2.528214, 1.256788, 8.131292], [1.945414, 5.162924, 8.131854], [4.148009, 3.437018, 8.140566], [6.331306, 1.816366, 8.132534], [2.175322, 3.252608, 6.228101], [9.945491, 4.300602, 5.98883], [6.689879, -0.173721, 6.224315], [0.609041, 1.040441, 6.233037], [8.246009, 2.033608, 6.230455], [3.033796, 0.221153, 16.288456], [8.639044, 5.693938, 16.278522], [5.746499, 0.146294, 16.294975], [5.817616, 2.839065, 16.287863], [5.813809, 5.6826, 16.039764], [4.429969, 1.530577, 18.26175], [7.205534, -1.201326, 18.193233], [4.458709, 7.045348, 18.191371], [7.163319, 4.310843, 18.191004], [4.417957, -1.259903, 18.192052], [5.817019, 2.926036, 0.012942], [5.811122, 5.677497, 0.012088], [3.042043, 0.138994, 0.012895], [8.56433, 5.682974, 0.013121], [5.823162, 0.145748, 0.014054], [7.163837, 4.307896, 1.981892], [4.417224, -1.260854, 1.980795], [4.429995, 1.533769, 1.917839], [7.205942, -1.202187, 1.982483], [4.45703, 7.047541, 1.981423], [8.645486, 5.689156, 3.885016], [5.740969, 0.141002, 3.881694], [0.296634, 0.079493, 3.891093], [5.807455, 5.679732, 4.128312], [3.038701, 0.222445, 3.881699], [2.760946, -0.710193, 13.920959], [7.689254, 6.021, 13.91939], [4.436658, 1.494463, 14.154768], [3.933109, 5.375811, 13.951276], [6.134197, 3.793677, 13.951165], [4.715951, -0.382657, 12.045295], [6.881684, -2.06767, 12.050475], [3.550277, 7.361989, 12.058758], [5.829016, 5.708968, 11.992009], [2.573679, 1.236774, 12.063094], [3.866608, 5.42367, 10.095992], [6.080765, 3.736809, 10.098424], [2.798299, -0.651438, 10.121471], [7.745814, 5.985737, 10.121518], [4.433999, 1.512044, 10.117566], [5.807856, 5.688898, 8.193138], [8.042454, 4.025026, 8.14554], [4.711826, -0.365608, 8.116997], [6.901127, -2.082873, 8.134989], [3.573108, 7.357839, 8.144489], [7.688834, 6.008384, 6.224455], [4.429599, 1.539007, 5.981629], [3.922143, 5.366992, 6.23168], [6.134175, 3.798339, 6.232093], [2.713277, -0.718094, 6.225126]]}, "relaxed_by_dft_angstrom": {"symbols": ["Pd", "Pd", "Pd", "Pd", "Pd", "Pd", "Pd", "Pd", "Pd", "Pd", "Pd", "Pd", "Pd", "Pd", "Pd", "Pd", "Pd", "Pd", "Pd", "Pd", "Pd", "Pd", "Pd", "Pd", "Pd", "Pd", "Pd", "Pd", "Pd", "Pd", "Pd", "Pd", "Pd", "Pd", "Pd", "Pd", "Pd", "Pd", "Pd", "Pd", "Pd", "Pd", "Pd", "Pd", "Pd", "Pd", "Pd", "Pd", "Pd", "Pd", "Pd", "Pd", "Pd", "Pd", "Pd", "Pd", "Pd", "Pd", "Pd", "Pd", "Pd", "Pd", "Pd", "Pd", "Pd", "Pd", "Pd", "Pd", "Pd", "Pd", "Pd", "Pd", "Pd", "Pd", "Pd", "Pd", "Pd", "Pd", "Pd", "Pd", "Os", "Pd", "Pd", "Pd", "Pd", "Pd", "Pd", "Pd", "Pd", "Pd", "Pd", "Pd", "Pd", "Pd", "Pd", "Pd", "Pd", "Pd", "Pd", "Pd"], "cell": [[8.290332, -2.763444, 0.0], [2.763444, 8.290332, 0.0], [0.0, 0.0, 20.149965]], "positions": [[8.55611, 2.983054, 16.29147], [3.121168, 2.909828, 16.294245], [2.970872, 5.66109, 16.292683], [0.291975, 0.078622, 16.287802], [8.570209, 0.148669, 16.039117], [9.951539, 4.298058, 18.252109], [4.441038, 4.324978, 18.190616], [7.220827, 1.521343, 18.197637], [1.63678, 1.54204, 18.191639], [1.650599, 4.266046, 18.194665], [0.287372, 0.160016, 0.012056], [8.576022, 0.151884, 0.014081], [8.569958, 2.906372, 0.014032], [3.036876, 2.91992, 0.012917], [3.055734, 5.673112, 0.011757], [1.635156, 1.544138, 1.981158], [1.655178, 4.267117, 1.981442], [9.955592, 4.296871, 1.921738], [4.442106, 4.327196, 1.98163], [7.223254, 1.522058, 1.982107], [3.117967, 2.924471, 3.883164], [2.974383, 5.667017, 3.886234], [5.823695, 2.84779, 3.884844], [8.578781, 0.149973, 4.125778], [8.562218, 2.984081, 3.886801], [8.244587, 2.024812, 13.952752], [2.186147, 3.254991, 13.955272], [9.946067, 4.306031, 14.195916], [6.638709, -0.173311, 13.920497], [0.604299, 1.048086, 13.946814], [1.949855, 5.165148, 12.061163], [4.152898, 3.475156, 12.053274], [6.289303, 1.778946, 12.065034], [8.600964, 0.150831, 11.997019], [8.038998, 3.987695, 12.052359], [6.598015, -0.127522, 10.133656], [0.562503, 0.977434, 10.103261], [8.294253, 2.08773, 10.100261], [2.240494, 3.195666, 10.093629], [9.945591, 4.302441, 10.096524], [8.563372, 0.1491, 8.204284], [2.53009, 1.255325, 8.131152], [1.946277, 5.163347, 8.132073], [4.150023, 3.4353, 8.138522], [6.332346, 1.811624, 8.130825], [2.178896, 3.248837, 6.229304], [9.94622, 4.299591, 5.988523], [6.692151, -0.176897, 6.221131], [0.611112, 1.036357, 6.230931], [8.249827, 2.032152, 6.231925], [3.039561, 0.213414, 16.292515], [8.634618, 5.687869, 16.281186], [5.748602, 0.14389, 16.297759], [5.814645, 2.842156, 16.291207], [5.812368, 5.68569, 16.046695], [4.429977, 1.533035, 18.264152], [7.208109, -1.202124, 18.194262], [4.455214, 7.045231, 18.193707], [7.162173, 4.309757, 18.194644], [4.4189, -1.258832, 18.193718], [5.816047, 2.926145, 0.014678], [5.809588, 5.678764, 0.011133], [3.041087, 0.140515, 0.01355], [8.564327, 5.683002, 0.01268], [5.822446, 0.145148, 0.015337], [7.163272, 4.310128, 1.981387], [4.417005, -1.259867, 1.980444], [4.428299, 1.534709, 1.918349], [7.206262, -1.201925, 1.981463], [4.456331, 7.047468, 1.980884], [8.643414, 5.690708, 3.883632], [5.742971, 0.143057, 3.880331], [0.294543, 0.080067, 3.889749], [5.806945, 5.679671, 4.127384], [3.038237, 0.221212, 3.880055], [2.76339, -0.69971, 13.916939], [7.687704, 6.024702, 13.920609], [4.433926, 1.499228, 14.153921], [3.936197, 5.377729, 13.953043], [6.137957, 3.793604, 13.952029], [4.714637, -0.389352, 12.047882], [6.881498, -2.068298, 12.05025], [3.548894, 7.364537, 12.06193], [5.824914, 5.706383, 11.991254], [2.578215, 1.241901, 12.062013], [3.865789, 5.422263, 10.096026], [6.082991, 3.73476, 10.096129], [2.79729, -0.649997, 10.124735], [7.744384, 5.98761, 10.121697], [4.437519, 1.509208, 10.115754], [5.807265, 5.689932, 8.192009], [8.041277, 4.025499, 8.146079], [4.711378, -0.36813, 8.112262], [6.903314, -2.083387, 8.134092], [3.575046, 7.356715, 8.142712], [7.691524, 6.002519, 6.22398], [4.432354, 1.53703, 5.97986], [3.922616, 5.366172, 6.231048], [6.133717, 3.795576, 6.23075], [2.717327, -0.720321, 6.223454]]}}, {"cell": "Σ5(100) twist boundary with one Os", "site": "interstitial, with like sites only 2.66 Å apart, 9 neighbours at 2.41–2.56 Å and the next at 3.47", "energy_from_the_grain_eV": 0.341, "k_mesh": [4, 4, 2], "energy_eV": -709962.5492152992, "stress_GPa": [[-0.1552, 0.0576, 0.5211], [0.0576, -0.0628, -0.2268], [0.5211, -0.2268, -1.9727]], "total_site_moment_bohr_magnetons": 0.0, "start_made_by": "relaxation in the learned potential PET-OMat", "start_angstrom": {"symbols": ["Pd", "Pd", "Pd", "Pd", "Pd", "Pd", "Pd", "Pd", "Pd", "Pd", "Pd", "Pd", "Pd", "Pd", "Pd", "Pd", "Pd", "Pd", "Pd", "Pd", "Pd", "Pd", "Pd", "Pd", "Pd", "Pd", "Pd", "Pd", "Pd", "Pd", "Pd", "Pd", "Pd", "Pd", "Pd", "Pd", "Pd", "Pd", "Pd", "Pd", "Pd", "Pd", "Pd", "Pd", "Pd", "Pd", "Pd", "Pd", "Pd", "Pd", "Pd", "Pd", "Pd", "Pd", "Pd", "Pd", "Pd", "Pd", "Pd", "Pd", "Pd", "Pd", "Pd", "Pd", "Pd", "Pd", "Pd", "Pd", "Pd", "Pd", "Pd", "Pd", "Pd", "Pd", "Pd", "Pd", "Pd", "Pd", "Pd", "Pd", "Pd", "Pd", "Pd", "Pd", "Pd", "Pd", "Pd", "Pd", "Pd", "Pd", "Pd", "Pd", "Pd", "Pd", "Pd", "Pd", "Pd", "Pd", "Pd", "Pd", "Os"], "cell": [[8.290332, -2.763444, 0.0], [2.763444, 8.290332, 0.0], [0.0, 0.0, 20.149965]], "positions": [[8.261845, 3.138187, 16.289812], [2.837872, 3.017332, 16.336346], [2.734804, 5.751658, 16.237757], [0.017764, 0.243625, 16.334307], [8.447152, 0.265453, 16.196191], [9.715537, 4.385206, 18.256569], [4.18091, 4.43341, 18.226889], [6.968072, 1.635346, 18.231507], [1.412963, 1.625389, 18.245822], [1.421014, 4.39893, 18.236075], [0.055835, 0.245016, 0.037097], [8.341888, 0.258822, 0.030173], [8.331281, 3.010648, 0.02873], [2.802012, 3.017521, 0.038189], [2.814441, 5.785024, 0.038974], [1.41792, 1.623039, 1.971074], [1.410518, 4.387505, 1.988582], [9.731863, 4.374881, 1.939104], [4.205278, 4.423011, 1.971753], [6.993707, 1.62239, 1.998445], [2.883858, 3.018953, 3.824395], [2.796999, 5.723574, 3.92042], [5.544625, 2.937436, 3.866135], [8.430821, 0.226294, 4.052523], [8.309563, 3.117676, 3.945691], [9.098116, 2.157247, 14.017328], [2.563175, 3.104313, 13.825546], [10.206394, 4.542275, 14.129799], [6.962177, -0.773895, 14.194951], [1.10168, 0.936166, 14.055966], [2.233791, 5.058348, 11.864817], [4.40188, 3.344215, 11.935716], [6.611192, 1.679225, 12.210393], [8.779079, 0.063751, 12.083617], [8.253375, 3.871974, 12.031842], [6.864441, -0.198549, 10.088772], [0.767945, 0.900471, 10.041731], [8.502714, 1.972308, 10.08065], [2.44007, 3.072786, 10.029042], [10.163456, 4.220374, 10.023302], [8.756255, 0.058372, 8.141057], [2.729762, 1.157036, 8.105752], [2.160408, 5.067399, 8.111688], [4.396179, 3.348393, 8.095761], [6.557602, 1.723707, 8.073015], [2.385759, 3.15307, 6.261673], [10.083982, 4.25913, 6.019974], [6.840517, -0.263499, 6.14698], [0.860666, 0.967048, 6.139101], [8.500072, 1.929296, 6.201226], [2.76829, 0.313459, 16.236397], [8.382628, 5.797621, 16.32191], [5.518642, 0.188009, 16.336764], [5.47242, 3.003534, 16.351388], [5.594273, 5.764668, 16.122482], [4.166754, 1.613389, 18.286085], [6.95753, -1.113746, 18.260233], [4.197223, 7.143717, 18.188683], [6.919532, 4.42705, 18.247697], [4.150126, -1.142857, 18.213388], [5.570119, 3.01681, 0.028022], [5.556512, 5.781749, 0.038214], [2.801597, 0.222118, 0.039095], [8.324361, 5.778985, 0.034796], [5.579594, 0.24604, 0.027885], [6.936985, 4.38726, 1.968824], [4.174407, -1.146876, 1.98987], [4.208717, 1.604734, 1.930873], [6.976188, -1.099893, 1.959673], [4.228879, 7.143086, 2.019472], [8.413835, 5.788185, 3.820492], [5.566332, 0.201121, 3.904034], [0.017423, 0.178543, 3.87058], [5.669705, 5.746795, 4.066006], [2.789603, 0.351211, 3.948477], [2.971476, -0.925627, 13.923292], [7.814778, 5.794369, 13.847421], [4.453046, 1.329992, 14.131155], [3.945985, 5.370567, 13.937463], [6.130522, 3.866486, 13.950011], [4.97368, -0.481599, 12.044583], [7.144035, -2.173736, 11.961802], [3.792842, 7.291962, 11.985387], [5.97889, 5.599344, 11.894808], [2.749275, 1.130805, 11.950018], [4.103922, 5.326224, 9.988835], [6.328342, 3.614513, 10.0636], [2.995816, -0.747966, 10.021516], [7.963764, 5.863718, 10.05075], [4.696033, 1.425898, 10.067463], [6.015718, 5.58403, 8.137263], [8.24405, 3.907339, 8.11403], [4.944002, -0.447244, 8.110596], [7.130867, -2.156217, 8.092199], [3.774889, 7.271493, 8.057456], [7.903082, 5.916534, 6.254389], [4.567623, 1.493627, 6.014134], [4.080674, 5.264172, 6.164944], [6.390941, 3.718966, 6.139632], [2.970383, -0.826488, 6.208546], [6.8564, 1.639263, 14.759813]]}, "relaxed_by_dft_angstrom": {"symbols": ["Pd", "Pd", "Pd", "Pd", "Pd", "Pd", "Pd", "Pd", "Pd", "Pd", "Pd", "Pd", "Pd", "Pd", "Pd", "Pd", "Pd", "Pd", "Pd", "Pd", "Pd", "Pd", "Pd", "Pd", "Pd", "Pd", "Pd", "Pd", "Pd", "Pd", "Pd", "Pd", "Pd", "Pd", "Pd", "Pd", "Pd", "Pd", "Pd", "Pd", "Pd", "Pd", "Pd", "Pd", "Pd", "Pd", "Pd", "Pd", "Pd", "Pd", "Pd", "Pd", "Pd", "Pd", "Pd", "Pd", "Pd", "Pd", "Pd", "Pd", "Pd", "Pd", "Pd", "Pd", "Pd", "Pd", "Pd", "Pd", "Pd", "Pd", "Pd", "Pd", "Pd", "Pd", "Pd", "Pd", "Pd", "Pd", "Pd", "Pd", "Pd", "Pd", "Pd", "Pd", "Pd", "Pd", "Pd", "Pd", "Pd", "Pd", "Pd", "Pd", "Pd", "Pd", "Pd", "Pd", "Pd", "Pd", "Pd", "Pd", "Os"], "cell": [[8.290332, -2.763444, 0.0], [2.763444, 8.290332, 0.0], [0.0, 0.0, 20.149965]], "positions": [[8.272416, 3.11809, 16.30042], [2.824934, 3.026278, 16.337656], [2.750478, 5.757248, 16.241155], [0.002388, 0.254036, 16.328023], [8.433547, 0.267733, 16.212587], [9.718646, 4.380016, 18.257892], [4.189509, 4.433169, 18.227756], [6.961565, 1.629408, 18.239377], [1.408789, 1.628298, 18.244735], [1.426163, 4.399571, 18.245266], [0.061056, 0.239564, 0.037439], [8.343394, 0.254245, 0.031749], [8.333194, 3.010033, 0.031018], [2.807831, 3.020586, 0.042175], [2.817368, 5.782218, 0.039889], [1.422651, 1.620663, 1.970632], [1.414065, 4.386448, 1.991089], [9.738442, 4.372395, 1.939056], [4.212736, 4.421912, 1.972826], [6.997206, 1.618888, 1.999984], [2.89191, 3.010942, 3.821625], [2.801789, 5.718739, 3.922718], [5.54617, 2.941025, 3.866108], [8.447758, 0.218826, 4.051885], [8.311829, 3.112316, 3.941772], [9.079081, 2.148976, 14.005067], [2.558733, 3.095877, 13.816147], [10.203992, 4.522314, 14.116481], [6.954246, -0.755925, 14.188711], [1.084543, 0.928966, 14.042672], [2.228411, 5.062659, 11.87146], [4.409432, 3.34728, 11.933137], [6.61993, 1.677773, 12.224993], [8.77963, 0.056628, 12.068312], [8.251369, 3.883734, 12.024433], [6.861776, -0.200224, 10.080596], [0.769857, 0.899548, 10.037606], [8.49682, 1.974439, 10.074005], [2.441429, 3.079618, 10.029568], [10.158192, 4.221875, 10.021038], [8.754108, 0.061119, 8.138928], [2.727669, 1.161235, 8.106629], [2.160346, 5.068287, 8.111607], [4.397956, 3.350254, 8.094223], [6.554143, 1.721338, 8.063523], [2.382251, 3.150682, 6.263113], [10.068879, 4.264944, 6.017587], [6.838945, -0.26499, 6.143848], [0.85413, 0.965336, 6.142632], [8.50811, 1.931705, 6.199542], [2.759186, 0.319318, 16.236831], [8.369659, 5.785971, 16.340097], [5.517774, 0.182388, 16.337211], [5.471393, 3.016389, 16.360144], [5.599876, 5.772086, 16.128235], [4.157812, 1.618011, 18.285075], [6.955624, -1.12207, 18.266663], [4.19457, 7.145522, 18.182071], [6.925787, 4.43236, 18.254013], [4.145586, -1.13356, 18.218245], [5.576359, 3.016439, 0.027074], [5.557492, 5.78315, 0.039741], [2.797174, 0.225418, 0.040161], [8.328936, 5.782185, 0.038109], [5.575582, 0.244905, 0.027726], [6.943752, 4.388396, 1.969573], [4.177088, -1.145764, 1.989563], [4.214439, 1.6046, 1.93107], [6.981497, -1.100396, 1.960342], [4.232593, 7.135476, 2.02546], [8.425502, 5.783372, 3.817452], [5.576044, 0.199976, 3.902616], [0.023171, 0.181459, 3.869545], [5.68891, 5.73659, 4.070265], [2.798247, 0.341076, 3.941599], [2.985579, -0.91302, 13.928295], [7.820394, 5.788492, 13.853712], [4.458885, 1.344197, 14.124171], [3.951004, 5.370989, 13.935644], [6.130298, 3.850052, 13.947795], [4.971647, -0.476709, 12.044345], [7.146219, -2.17236, 11.961742], [3.794909, 7.28734, 11.987964], [5.980039, 5.604095, 11.904113], [2.748166, 1.133008, 11.949181], [4.101943, 5.327206, 9.991805], [6.330941, 3.615503, 10.057838], [2.990772, -0.747031, 10.021175], [7.95895, 5.872001, 10.048231], [4.698911, 1.426273, 10.062883], [6.010563, 5.589184, 8.137196], [8.240496, 3.909392, 8.109647], [4.939016, -0.442939, 8.103364], [7.126428, -2.15386, 8.089836], [3.767504, 7.271514, 8.053026], [7.891095, 5.917069, 6.252739], [4.552876, 1.494286, 6.008896], [4.07654, 5.268232, 6.166228], [6.385577, 3.717238, 6.142512], [2.968806, -0.819895, 6.208081], [6.850512, 1.632771, 14.774722]]}}], "run_times": ["r²SCAN equation of state in the DFT code (1 atoms): 6 s on 16 vCPUs (AMD EPYC).", "vibrations with the learned potential PET-OMat (108 atoms): 68 s on 16 vCPUs (Intel Xeon).", "search for sites, and vibrations, with the learned potential PET-OMat, 4 runs (88 to 108 atoms): 116 to 238 s each on 16 vCPUs (AMD EPYC).", "r²SCAN relaxation, 14 runs (88 to 108 atoms): 31 to 969 s each on 16 vCPUs (AMD EPYC, Intel Xeon).", "search for the boundary's structure with the learned potential PET-OMat, 3 runs (88 to 100 atoms): 54 to 67 s each on 16 vCPUs (AMD EPYC, Intel Xeon)."]}